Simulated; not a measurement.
{"material": "Al in Ru at 600 K", "family": "solutes at the grain boundaries of liners, plugs and other chip metals", "design": {"metal": "Ru", "solute": "Al", "kelvin": 600}, "subject": "A solute's segregation to high-angle grain boundaries of a metal", "method": "The DFT code: r²SCAN with PAW at 420 eV and Gaussian smearing of 0.2 eV, extrapolated to none, with spin where the host is Co, and a starting spin on solutes that may keep one. One solute lies in a crystal of 96 to 128 atoms, or at one of three high-angle boundaries in a periodic bicrystal of 80 to 112. The learned potential PET-OMat (or PET-MAD, for Ti, and for O and F in Co, Mo and W) picks up to four sites at each, and DFT relaxes them. The boundaries' widths, the harmonic vibrations and the thermal expansion come from such a potential. White and Coghlan's isotherm combines the sites. Each energy is corrected, from DFT's stress, for the strain that the cell would release if the grain could swell or the boundary widen. The boundary's stiffness is the potential's.", "check_against_measurements": {"summary": "No usable free energy of one solute was found measured in any of these metals, so the checks are on others. On fourteen pairs in Cu, Ni, Al, Pt and Nb, the change between two solutes was 0.28 eV off, against 0.46 for predicting no change, and on ten in Fe it was 0.55 against 0.35, mostly since P and S were 1.1 and 0.7 eV too strong, with nearly every large change in the right direction. The measured values were about 0.6 of ours, so the error grows with the strength. Four pairs in hcp metals were checked, which is too few for a verdict. Ca and Y in Mg (−0.37 and −0.25 eV) were near the −0.32 and −0.27 that we derived from single boundaries' profiles (Mouhib 2024, whose own value from the peak is about −0.16, and Robson 2016). Co and Cr in Zr were too strong by 1.2 and 0.5 eV, against tracer diffusion's −0.07 and 0 (Corvalán Moya 2007), and the cause is unchecked. In an as-grown Ru film, which needn't be at equilibrium, one impurity that segregates in our calculation wasn't enriched at the boundaries (Wang and co-workers). Nothing checks the deepest site or the added volume, and the clean boundaries' energies, which the reports print, failed a check against hot metals, by threefold in W and Mo.", "properties": {"free energy of segregation to the boundaries": {"bar": "unchecked", "least_change_taken_as_resolved": "0.7 eV"}}, "failed": {"a clean boundary's energy": "an error in a change of 0.60 in the logarithm, against a bar of 0.30 and 0.50 for predicting no change"}}, "limits": "Three ordered boundaries stand for a polycrystal's. The sites fill independently, so solutes neither attract nor repel one another, beyond their own images 5 to 10 Å away. Whether the solute would dissolve or precipitate isn't tested. A site is set aside if the boundary rebuilds around it and stays so without the solute. In the small cell one grain can slide about 1 Å towards a solute. Such sites are kept, and their number is rough. A solute with no preference comes out near −0.05 eV, since the sites that are counted can make several monolayers. The boundaries in Ti, hcp Co and Au include twins or other boundaries of low energy, since some that are more general rebuild in the potential. r²SCAN in the DFT code gives hcp Co a fault of −75 mJ/m², against a measured 27 (Korner 1983), and magnetises Pd, which is held nonmagnetic here. The causes are unchecked. A solute with spin starts from one state in each cell, and no lower one is sought. In test cells of non-magnetic metals, of which only Cu's had a grain boundary, other starts lowered none by more than 0.13 eV, except Co in Au (0.7 eV). At the twist boundaries of Ti and hcp Co, the k-mesh lacks some of the cell's symmetry along its long axis, which the DFT code may warn of. The effect wasn't measured.", "values": [{"property": "volume that one dissolved atom adds", "value": 0.662, "unit": "Å³"}, {"property": "free energy of segregation to the boundaries", "value": -0.43, "unit": "eV"}, {"property": "segregation energy at the deepest site that was calculated", "value": -0.563, "unit": "eV"}], "free_energy_of_segregation_eV_by_kelvin": {"400": -0.467, "500": -0.447, "600": -0.43, "700": -0.415, "800": -0.403, "900": -0.394}, "report": "Ru is hcp here, with a = 2.704 Å, c = 4.262 Å and a bulk modulus of 339 GPa.\nIn the grain, Al (in place of one Ru, 12 neighbours at 2.67–2.72 Å and the next at 3.78) changes the volume by +0.66 Å³, or +5% of one Ru atom's. The learned potential PET-OMat relaxed that cell, and r²SCAN relaxed it further.\nThe energy to move one Al from the grain to each site, without vibrations, so that a negative one attracts it. The learned potential PET-OMat picked and first relaxed these sites, and r²SCAN in the DFT code relaxed them further wherever its forces asked for that. A site's number names a place in that clean boundary, and is the same for every solute in this metal. Its count can take in other sites that are nearly alike.\n  Σ7(21-30) tilt, clean 1.90 J/m² at 0 K:\n    -0.51 eV, counted as 6.6 sites/nm² (in place of one Ru, 0.1 Å from site 2, 10 neighbours at 2.56–2.82 Å and the next at 3.64)\n    -0.41 eV, counted as 6.6 sites/nm² (in place of one Ru, 0.1 Å from site 1, 10 neighbours at 2.46–2.67 Å and the next at 3.51)\n    +0.09 eV, counted as 6.6 sites/nm² (in place of one Ru, 0.2 Å from site 3, 9 neighbours at 2.43–2.72 Å and the next at 3.19)\n  (11-22) twin, clean 0.77 J/m² at 0 K:\n    -0.25 eV, counted as 8.5 sites/nm² (in place of one Ru, 0.1 Å from site 3, with like sites only 2.65 Å apart, 12 neighbours at 2.62–2.79 Å and the next at 3.73)\n    -0.17 eV, counted as 16.9 sites/nm² (in place of one Ru, 0.0 Å from site 1, with like sites only 2.50 Å apart, 11 neighbours at 2.53–2.76 Å and the next at 3.65)\n    -0.10 eV, counted as 16.9 sites/nm² (in place of one Ru, 0.0 Å from site 2, with like sites only 2.65 Å apart, 12 neighbours at 2.63–2.74 Å and the next at 3.74)\n  Σ7(0001) twist, clean 1.19 J/m² at 0 K:\n    -0.56 eV, counted as 15.8 sites/nm² (in place of one Ru, 0.1 Å from site 8, 12 neighbours at 2.49–3.11 Å and the next at 3.63)\n    -0.56 eV, counted as 4.5 sites/nm² (in place of one Ru, 0.0 Å from site 6, 11 neighbours at 2.49–2.94 Å and the next at 3.25)\n    -0.28 eV, counted as 1.1 sites/nm² (in place of one Ru, with the grains slid, 12 neighbours at 2.64–2.72 Å and the next at 3.76)\nTo the three boundaries together, at 600 K and a quarter of a monolayer, the free energy of segregation is -0.43 eV. It would be -0.51 without the vibrations and thermal expansion, which are the learned potential's, on the structures that it relaxed.", "cells": [{"cell": "clean grain", "k_mesh": [5, 5, 5], "energy_eV": -565507.420461315, "stress_GPa": [[-0.1759, 0.0, -0.0], [0.0, -0.1759, -0.0], [-0.0, -0.0, -0.1115]], "total_site_moment_bohr_magnetons": 0.0, "start_made_by": "the ideal lattice", "start_angstrom": {"symbols": ["Ru", "Ru", "Ru", "Ru", "Ru", "Ru", "Ru", "Ru", "Ru", "Ru", "Ru", "Ru", "Ru", "Ru", "Ru", "Ru", "Ru", "Ru", "Ru", "Ru", "Ru", "Ru", "Ru", "Ru", "Ru", "Ru", "Ru", "Ru", "Ru", "Ru", "Ru", "Ru", "Ru", "Ru", "Ru", "Ru", "Ru", "Ru", "Ru", "Ru", "Ru", "Ru", "Ru", "Ru", "Ru", "Ru", "Ru", "Ru", "Ru", "Ru", "Ru", "Ru", "Ru", "Ru", "Ru", "Ru", "Ru", "Ru", "Ru", "Ru", "Ru", "Ru", "Ru", "Ru", "Ru", "Ru", "Ru", "Ru", "Ru", "Ru", "Ru", "Ru", "Ru", "Ru", "Ru", "Ru", "Ru", "Ru", "Ru", "Ru", "Ru", "Ru", "Ru", "Ru", "Ru", "Ru", "Ru", "Ru", "Ru", "Ru", "Ru", "Ru", "Ru", "Ru", "Ru", "Ru"], "cell": [[10.8148, 0.0, 0.0], [-5.4074, 9.365892, 0.0], [0.0, 0.0, 12.7848]], "positions": [[0.0, 0.0, 0.0], [0.0, 1.560982, 2.1308], [0.0, 0.0, 4.2616], [0.0, 1.560982, 6.3924], [0.0, 0.0, 8.5232], [0.0, 1.560982, 10.654], [-1.35185, 2.341473, 0.0], [-1.35185, 3.902455, 2.1308], [-1.35185, 2.341473, 4.2616], [-1.35185, 3.902455, 6.3924], [-1.35185, 2.341473, 8.5232], [-1.35185, 3.902455, 10.654], [-2.7037, 4.682946, 0.0], [-2.7037, 6.243928, 2.1308], [-2.7037, 4.682946, 4.2616], [-2.7037, 6.243928, 6.3924], [-2.7037, 4.682946, 8.5232], [-2.7037, 6.243928, 10.654], [-4.05555, 7.024419, 0.0], [-4.05555, 8.585401, 2.1308], [-4.05555, 7.024419, 4.2616], [-4.05555, 8.585401, 6.3924], [-4.05555, 7.024419, 8.5232], [-4.05555, 8.585401, 10.654], [2.7037, 0.0, 0.0], [2.7037, 1.560982, 2.1308], [2.7037, 0.0, 4.2616], [2.7037, 1.560982, 6.3924], [2.7037, 0.0, 8.5232], [2.7037, 1.560982, 10.654], [1.35185, 2.341473, 0.0], [1.35185, 3.902455, 2.1308], [1.35185, 2.341473, 4.2616], [1.35185, 3.902455, 6.3924], [1.35185, 2.341473, 8.5232], [1.35185, 3.902455, 10.654], [0.0, 4.682946, 0.0], [0.0, 6.243928, 2.1308], [0.0, 4.682946, 4.2616], [0.0, 6.243928, 6.3924], [0.0, 4.682946, 8.5232], [0.0, 6.243928, 10.654], [-1.35185, 7.024419, 0.0], [-1.35185, 8.585401, 2.1308], [-1.35185, 7.024419, 4.2616], [-1.35185, 8.585401, 6.3924], [-1.35185, 7.024419, 8.5232], [-1.35185, 8.585401, 10.654], [5.4074, 0.0, 0.0], [5.4074, 1.560982, 2.1308], [5.4074, 0.0, 4.2616], [5.4074, 1.560982, 6.3924], [5.4074, 0.0, 8.5232], [5.4074, 1.560982, 10.654], [4.05555, 2.341473, 0.0], [4.05555, 3.902455, 2.1308], [4.05555, 2.341473, 4.2616], [4.05555, 3.902455, 6.3924], [4.05555, 2.341473, 8.5232], [4.05555, 3.902455, 10.654], [2.7037, 4.682946, 0.0], [2.7037, 6.243928, 2.1308], [2.7037, 4.682946, 4.2616], [2.7037, 6.243928, 6.3924], [2.7037, 4.682946, 8.5232], [2.7037, 6.243928, 10.654], [1.35185, 7.024419, 0.0], [1.35185, 8.585401, 2.1308], [1.35185, 7.024419, 4.2616], [1.35185, 8.585401, 6.3924], [1.35185, 7.024419, 8.5232], [1.35185, 8.585401, 10.654], [8.1111, 0.0, 0.0], [8.1111, 1.560982, 2.1308], [8.1111, 0.0, 4.2616], [8.1111, 1.560982, 6.3924], [8.1111, 0.0, 8.5232], [8.1111, 1.560982, 10.654], [6.75925, 2.341473, 0.0], [6.75925, 3.902455, 2.1308], [6.75925, 2.341473, 4.2616], [6.75925, 3.902455, 6.3924], [6.75925, 2.341473, 8.5232], [6.75925, 3.902455, 10.654], [5.4074, 4.682946, 0.0], [5.4074, 6.243928, 2.1308], [5.4074, 4.682946, 4.2616], [5.4074, 6.243928, 6.3924], [5.4074, 4.682946, 8.5232], [5.4074, 6.243928, 10.654], [4.05555, 7.024419, 0.0], [4.05555, 8.585401, 2.1308], [4.05555, 7.024419, 4.2616], [4.05555, 8.585401, 6.3924], [4.05555, 7.024419, 8.5232], [4.05555, 8.585401, 10.654]]}, "relaxed_by_dft_angstrom": {"symbols": ["Ru", "Ru", "Ru", "Ru", "Ru", "Ru", "Ru", "Ru", "Ru", "Ru", "Ru", "Ru", "Ru", "Ru", "Ru", "Ru", "Ru", "Ru", "Ru", "Ru", "Ru", "Ru", "Ru", "Ru", "Ru", "Ru", "Ru", "Ru", "Ru", "Ru", "Ru", "Ru", "Ru", "Ru", "Ru", "Ru", "Ru", "Ru", "Ru", "Ru", "Ru", "Ru", "Ru", "Ru", "Ru", "Ru", "Ru", "Ru", "Ru", "Ru", "Ru", "Ru", "Ru", "Ru", "Ru", "Ru", "Ru", "Ru", "Ru", "Ru", "Ru", "Ru", "Ru", "Ru", "Ru", "Ru", "Ru", "Ru", "Ru", "Ru", "Ru", "Ru", "Ru", "Ru", "Ru", "Ru", "Ru", "Ru", "Ru", "Ru", "Ru", "Ru", "Ru", "Ru", "Ru", "Ru", "Ru", "Ru", "Ru", "Ru", "Ru", "Ru", "Ru", "Ru", "Ru", "Ru"], "cell": [[10.8148, 0.0, 0.0], [-5.4074, 9.365892, 0.0], [0.0, 0.0, 12.7848]], "positions": [[-0.0, -0.0, -0.0], [0.0, 1.560982, 2.1308], [-0.0, -0.0, 4.2616], [0.0, 1.560982, 6.3924], [-0.0, -0.0, 8.5232], [0.0, 1.560982, 10.654], [-1.35185, 2.341473, -0.0], [-1.35185, 3.902455, 2.1308], [-1.35185, 2.341473, 4.2616], [-1.35185, 3.902455, 6.3924], [-1.35185, 2.341473, 8.5232], [-1.35185, 3.902455, 10.654], [-2.7037, 4.682946, -0.0], [-2.7037, 6.243928, 2.1308], [-2.7037, 4.682946, 4.2616], [-2.7037, 6.243928, 6.3924], [-2.7037, 4.682946, 8.5232], [-2.7037, 6.243928, 10.654], [-4.05555, 7.024419, -0.0], [-4.05555, 8.585401, 2.1308], [-4.05555, 7.024419, 4.2616], [-4.05555, 8.585401, 6.3924], [-4.05555, 7.024419, 8.5232], [-4.05555, 8.585401, 10.654], [2.7037, -0.0, -0.0], [2.7037, 1.560982, 2.1308], [2.7037, -0.0, 4.2616], [2.7037, 1.560982, 6.3924], [2.7037, -0.0, 8.5232], [2.7037, 1.560982, 10.654], [1.35185, 2.341473, -0.0], [1.35185, 3.902455, 2.1308], [1.35185, 2.341473, 4.2616], [1.35185, 3.902455, 6.3924], [1.35185, 2.341473, 8.5232], [1.35185, 3.902455, 10.654], [-0.0, 4.682946, -0.0], [0.0, 6.243928, 2.1308], [-0.0, 4.682946, 4.2616], [0.0, 6.243928, 6.3924], [-0.0, 4.682946, 8.5232], [0.0, 6.243928, 10.654], [-1.35185, 7.024419, -0.0], [-1.35185, 8.585401, 2.1308], [-1.35185, 7.024419, 4.2616], [-1.35185, 8.585401, 6.3924], [-1.35185, 7.024419, 8.5232], [-1.35185, 8.585401, 10.654], [5.4074, -0.0, -0.0], [5.4074, 1.560982, 2.1308], [5.4074, -0.0, 4.2616], [5.4074, 1.560982, 6.3924], [5.4074, -0.0, 8.5232], [5.4074, 1.560982, 10.654], [4.05555, 2.341473, -0.0], [4.05555, 3.902455, 2.1308], [4.05555, 2.341473, 4.2616], [4.05555, 3.902455, 6.3924], [4.05555, 2.341473, 8.5232], [4.05555, 3.902455, 10.654], [2.7037, 4.682946, -0.0], [2.7037, 6.243928, 2.1308], [2.7037, 4.682946, 4.2616], [2.7037, 6.243928, 6.3924], [2.7037, 4.682946, 8.5232], [2.7037, 6.243928, 10.654], [1.35185, 7.024419, -0.0], [1.35185, 8.585401, 2.1308], [1.35185, 7.024419, 4.2616], [1.35185, 8.585401, 6.3924], [1.35185, 7.024419, 8.5232], [1.35185, 8.585401, 10.654], [8.1111, -0.0, -0.0], [8.1111, 1.560982, 2.1308], [8.1111, -0.0, 4.2616], [8.1111, 1.560982, 6.3924], [8.1111, -0.0, 8.5232], [8.1111, 1.560982, 10.654], [6.75925, 2.341473, -0.0], [6.75925, 3.902455, 2.1308], [6.75925, 2.341473, 4.2616], [6.75925, 3.902455, 6.3924], [6.75925, 2.341473, 8.5232], [6.75925, 3.902455, 10.654], [5.4074, 4.682946, -0.0], [5.4074, 6.243928, 2.1308], [5.4074, 4.682946, 4.2616], [5.4074, 6.243928, 6.3924], [5.4074, 4.682946, 8.5232], [5.4074, 6.243928, 10.654], [4.05555, 7.024419, -0.0], [4.05555, 8.585401, 2.1308], [4.05555, 7.024419, 4.2616], [4.05555, 8.585401, 6.3924], [4.05555, 7.024419, 8.5232], [4.05555, 8.585401, 10.654]]}}, {"cell": "grain with one Al", "site": "in place of one Ru, 12 neighbours at 2.67–2.72 Å and the next at 3.78", "energy_from_the_grain_eV": 0.0, "k_mesh": [5, 5, 5], "energy_eV": -560157.8658448695, "stress_GPa": [[-0.2266, -0.0, -0.0], [-0.0, -0.2266, -0.0], [-0.0, -0.0, -0.5295]], "total_site_moment_bohr_magnetons": 0.0, "start_made_by": "relaxation in the learned potential PET-OMat", "start_angstrom": {"symbols": ["Al", "Ru", "Ru", "Ru", "Ru", "Ru", "Ru", "Ru", "Ru", "Ru", "Ru", "Ru", "Ru", "Ru", "Ru", "Ru", "Ru", "Ru", "Ru", "Ru", "Ru", "Ru", "Ru", "Ru", "Ru", "Ru", "Ru", "Ru", "Ru", "Ru", "Ru", "Ru", "Ru", "Ru", "Ru", "Ru", "Ru", "Ru", "Ru", "Ru", "Ru", "Ru", "Ru", "Ru", "Ru", "Ru", "Ru", "Ru", "Ru", "Ru", "Ru", "Ru", "Ru", "Ru", "Ru", "Ru", "Ru", "Ru", "Ru", "Ru", "Ru", "Ru", "Ru", "Ru", "Ru", "Ru", "Ru", "Ru", "Ru", "Ru", "Ru", "Ru", "Ru", "Ru", "Ru", "Ru", "Ru", "Ru", "Ru", "Ru", "Ru", "Ru", "Ru", "Ru", "Ru", "Ru", "Ru", "Ru", "Ru", "Ru", "Ru", "Ru", "Ru", "Ru", "Ru", "Ru"], "cell": [[10.8148, 0.0, 0.0], [-5.4074, 9.365892, 0.0], [0.0, 0.0, 12.7848]], "positions": [[0.000944, 0.003896, 0.004883], [0.000944, 1.56683, 2.159338], [0.000944, 0.003896, 4.254645], [0.000944, 1.561904, 6.397283], [0.000944, 0.003896, 8.539921], [0.000944, 1.56683, 10.635228], [-1.37103, 2.357948, 0.004883], [-1.350657, 3.907423, 2.138783], [-1.353598, 2.347087, 4.271946], [-1.351007, 3.908325, 6.397283], [-1.353598, 2.347087, 8.52262], [-1.350657, 3.907423, 10.655783], [-2.699262, 4.688859, 0.004883], [-2.701703, 6.247504, 2.138783], [-2.702843, 4.686792, 4.266542], [-2.701097, 6.24675, 6.397283], [-2.702843, 4.686792, 8.528024], [-2.701703, 6.247504, 10.655783], [-4.053774, 7.004598, 0.004883], [-4.052916, 8.588322, 2.159338], [-4.054464, 7.025125, 4.271946], [-4.057182, 8.590784, 6.397283], [-4.054464, 7.025125, 8.52262], [-4.052916, 8.588322, 10.635228], [2.7256, 0.015035, 0.004883], [2.701528, 1.563079, 2.135383], [2.707478, 0.005369, 4.271946], [2.703454, 1.564191, 6.397283], [2.707478, 0.005369, 8.52262], [2.701528, 1.563079, 10.659183], [1.372918, 2.357948, 0.004883], [1.352545, 3.907423, 2.138783], [1.355486, 2.347087, 4.271946], [1.352895, 3.908325, 6.397283], [1.355486, 2.347087, 8.52262], [1.352545, 3.907423, 10.655783], [0.000944, 4.68458, 0.004883], [0.000944, 6.247824, 2.134735], [0.000944, 4.687805, 4.266034], [0.000944, 6.247824, 6.397283], [0.000944, 4.687805, 8.528533], [0.000944, 6.247824, 10.659831], [-1.352865, 7.029446, 0.004883], [-1.350102, 8.588546, 2.138783], [-1.350072, 7.027834, 4.266034], [-1.349146, 8.588398, 6.397283], [-1.350072, 7.027834, 8.528533], [-1.350102, 8.588546, 10.655783], [5.408344, -0.000138, 0.004883], [5.408344, 1.565199, 2.136812], [5.408344, 0.003997, 4.266542], [5.408344, 1.565256, 6.397283], [5.408344, 0.003997, 8.528024], [5.408344, 1.565199, 10.657754], [4.054459, 2.344194, 0.004883], [4.056771, 3.906191, 2.136812], [4.055058, 2.34454, 4.265679], [4.056821, 3.906163, 6.397283], [4.055058, 2.34454, 8.528887], [4.056771, 3.906191, 10.657754], [2.70115, 4.688859, 0.004883], [2.703592, 6.247504, 2.138783], [2.704731, 4.686792, 4.266542], [2.702986, 6.24675, 6.397283], [2.704731, 4.686792, 8.528024], [2.703592, 6.247504, 10.655783], [1.354753, 7.029446, 0.004883], [1.35199, 8.588546, 2.138783], [1.35196, 7.027834, 4.266034], [1.351035, 8.588398, 6.397283], [1.35196, 7.027834, 8.528533], [1.35199, 8.588546, 10.655783], [8.091089, 0.015035, 0.004883], [8.11516, 1.563079, 2.135383], [8.109211, 0.005369, 4.271946], [8.113234, 1.564191, 6.397283], [8.109211, 0.005369, 8.52262], [8.11516, 1.563079, 10.659183], [6.762229, 2.344194, 0.004883], [6.759917, 3.906191, 2.136812], [6.761631, 2.34454, 4.265679], [6.759867, 3.906163, 6.397283], [6.761631, 2.34454, 8.528887], [6.759917, 3.906191, 10.657754], [5.408344, 4.689192, 0.004883], [5.408344, 6.251422, 2.135383], [5.408344, 4.688501, 4.265679], [5.408344, 6.249198, 6.397283], [5.408344, 4.688501, 8.528887], [5.408344, 6.251422, 10.659183], [4.055663, 7.004598, 0.004883], [4.054804, 8.588322, 2.159338], [4.056353, 7.025125, 4.271946], [4.05907, 8.590784, 6.397283], [4.056353, 7.025125, 8.52262], [4.054804, 8.588322, 10.635228]]}, "relaxed_by_dft_angstrom": {"symbols": ["Al", "Ru", "Ru", "Ru", "Ru", "Ru", "Ru", "Ru", "Ru", "Ru", "Ru", "Ru", "Ru", "Ru", "Ru", "Ru", "Ru", "Ru", "Ru", "Ru", "Ru", "Ru", "Ru", "Ru", "Ru", "Ru", "Ru", "Ru", "Ru", "Ru", "Ru", "Ru", "Ru", "Ru", "Ru", "Ru", "Ru", "Ru", "Ru", "Ru", "Ru", "Ru", "Ru", "Ru", "Ru", "Ru", "Ru", "Ru", "Ru", "Ru", "Ru", "Ru", "Ru", "Ru", "Ru", "Ru", "Ru", "Ru", "Ru", "Ru", "Ru", "Ru", "Ru", "Ru", "Ru", "Ru", "Ru", "Ru", "Ru", "Ru", "Ru", "Ru", "Ru", "Ru", "Ru", "Ru", "Ru", "Ru", "Ru", "Ru", "Ru", "Ru", "Ru", "Ru", "Ru", "Ru", "Ru", "Ru", "Ru", "Ru", "Ru", "Ru", "Ru", "Ru", "Ru", "Ru"], "cell": [[10.8148, 0.0, 0.0], [-5.4074, 9.365892, 0.0], [0.0, 0.0, 12.7848]], "positions": [[0.000944, 0.003896, 0.004883], [0.000944, 1.568454, 2.162944], [0.000944, 0.003896, 4.256868], [0.000944, 1.562965, 6.397283], [0.000944, 0.003896, 8.537698], [0.000944, 1.568454, 10.631622], [-1.368684, 2.357203, 0.004883], [-1.352141, 3.906107, 2.138632], [-1.355413, 2.348224, 4.271494], [-1.352303, 3.908158, 6.397283], [-1.355413, 2.348224, 8.523072], [-1.352141, 3.906107, 10.655934], [-2.700014, 4.688425, 0.004883], [-2.703585, 6.246876, 2.138632], [-2.703486, 4.686421, 4.268765], [-2.701889, 6.245711, 6.397283], [-2.703486, 4.686421, 8.525801], [-2.703585, 6.246876, 10.655934], [-4.053247, 7.007002, 0.004883], [-4.051509, 8.58751, 2.162944], [-4.054387, 7.022985, 4.271494], [-4.056263, 8.590254, 6.397283], [-4.054387, 7.022985, 8.523072], [-4.051509, 8.58751, 10.631622], [2.723781, 0.013376, 0.004883], [2.703054, 1.56396, 2.133664], [2.70937, 0.006372, 4.271494], [2.703236, 1.564065, 6.397283], [2.70937, 0.006372, 8.523072], [2.703054, 1.56396, 10.660902], [1.370572, 2.357203, 0.004883], [1.35403, 3.906107, 2.138632], [1.357301, 2.348224, 4.271494], [1.354191, 3.908158, 6.397283], [1.357301, 2.348224, 8.523072], [1.35403, 3.906107, 10.655934], [0.000944, 4.681918, 0.004883], [0.000944, 6.247824, 2.135512], [0.000944, 4.686972, 4.264694], [0.000944, 6.247824, 6.397283], [0.000944, 4.686972, 8.529872], [0.000944, 6.247824, 10.659054], [-1.355171, 7.030778, 0.004883], [-1.350499, 8.590489, 2.138632], [-1.350793, 7.02825, 4.264694], [-1.348642, 8.589603, 6.397283], [-1.350793, 7.02825, 8.529872], [-1.350499, 8.590489, 10.655934], [5.408344, 0.00073, 0.004883], [5.408344, 1.564369, 2.137676], [5.408344, 0.004739, 4.268765], [5.408344, 1.56546, 6.397283], [5.408344, 0.004739, 8.525801], [5.408344, 1.564369, 10.656891], [4.051881, 2.342706, 0.004883], [4.056053, 3.906606, 2.137676], [4.053584, 2.343689, 4.264467], [4.056998, 3.90606, 6.397283], [4.053584, 2.343689, 8.530099], [4.056053, 3.906606, 10.656891], [2.701902, 4.688425, 0.004883], [2.705473, 6.246876, 2.138632], [2.705374, 4.686421, 4.268765], [2.703777, 6.245711, 6.397283], [2.705374, 4.686421, 8.525801], [2.705473, 6.246876, 10.655934], [1.357059, 7.030778, 0.004883], [1.352388, 8.590489, 2.138632], [1.352681, 7.02825, 4.264694], [1.350531, 8.589603, 6.397283], [1.352681, 7.02825, 8.529872], [1.352388, 8.590489, 10.655934], [8.092907, 0.013376, 0.004883], [8.113635, 1.56396, 2.133664], [8.107318, 0.006372, 4.271494], [8.113452, 1.564065, 6.397283], [8.107318, 0.006372, 8.523072], [8.113635, 1.56396, 10.660902], [6.764807, 2.342706, 0.004883], [6.760635, 3.906606, 2.137676], [6.763105, 2.343689, 4.264467], [6.75969, 3.90606, 6.397283], [6.763105, 2.343689, 8.530099], [6.760635, 3.906606, 10.656891], [5.408344, 4.692169, 0.004883], [5.408344, 6.249661, 2.133664], [5.408344, 4.690203, 4.264467], [5.408344, 6.24945, 6.397283], [5.408344, 4.690203, 8.530099], [5.408344, 6.249661, 10.660902], [4.055135, 7.007002, 0.004883], [4.053398, 8.58751, 2.162944], [4.056276, 7.022985, 4.271494], [4.058151, 8.590254, 6.397283], [4.056276, 7.022985, 8.523072], [4.053398, 8.58751, 10.631622]]}}, {"cell": "clean Σ7(21-30) tilt boundary", "k_mesh": [4, 5, 2], "energy_eV": -518367.3519199305, "stress_GPa": [[-1.9468, 0.0, -0.1943], [0.0, -1.3993, 0.0], [-0.1943, 0.0, 0.2941]], "total_site_moment_bohr_magnetons": 0.0, "start_made_by": "relaxation in the learned potential PET-OMat", "start_angstrom": {"symbols": ["Ru", "Ru", "Ru", "Ru", "Ru", "Ru", "Ru", "Ru", "Ru", "Ru", "Ru", "Ru", "Ru", "Ru", "Ru", "Ru", "Ru", "Ru", "Ru", "Ru", "Ru", "Ru", "Ru", "Ru", "Ru", "Ru", "Ru", "Ru", "Ru", "Ru", "Ru", "Ru", "Ru", "Ru", "Ru", "Ru", "Ru", "Ru", "Ru", "Ru", "Ru", "Ru", "Ru", "Ru", "Ru", "Ru", "Ru", "Ru", "Ru", "Ru", "Ru", "Ru", "Ru", "Ru", "Ru", "Ru", "Ru", "Ru", "Ru", "Ru", "Ru", "Ru", "Ru", "Ru", "Ru", "Ru", "Ru", "Ru", "Ru", "Ru", "Ru", "Ru", "Ru", "Ru", "Ru", "Ru", "Ru", "Ru", "Ru", "Ru", "Ru", "Ru", "Ru", "Ru", "Ru", "Ru", "Ru", "Ru"], "cell": [[8.5232, 0.0, 0.0], [0.0, 7.153318, 0.0], [1.70464, 0.0, 19.963102]], "positions": [[2.776011, 2.467743, 15.39918], [4.81435, 0.773659, 15.719902], [2.808859, 4.809463, 16.422258], [4.910156, 3.308868, 16.615351], [2.728512, 0.270566, 17.133561], [4.891483, 5.930057, 17.470215], [2.756211, 2.788362, 18.078582], [4.881137, 1.284975, 18.338855], [2.767071, 5.379304, 18.95498], [4.892705, 3.832356, 19.229319], [2.755168, 0.773532, 19.828741], [3.191268, 6.391709, 0.158224], [1.053731, 3.332886, 0.757645], [3.179365, 1.785938, 1.031984], [1.065299, 5.880266, 1.648109], [3.190225, 4.376879, 1.908382], [1.054953, 1.235184, 2.516749], [3.217925, 6.894676, 2.853404], [1.03628, 3.856374, 3.371614], [3.137577, 2.355778, 3.564706], [1.132086, 6.391582, 4.267062], [3.170425, 4.697498, 4.587784], [1.891945, 6.044402, 14.569336], [4.115206, 4.350318, 14.248614], [1.859097, 1.232805, 13.546257], [4.0194, 6.885527, 13.353165], [1.939445, 3.847225, 12.834955], [4.038073, 2.353398, 12.4983], [1.911745, 6.365021, 11.889934], [4.048419, 4.861634, 11.62966], [1.900885, 1.802645, 11.013536], [4.036851, 0.255697, 10.739197], [1.912788, 4.350191, 10.139775], [4.033648, 2.81505, 9.847189], [1.909585, 6.909545, 9.247768], [4.045551, 5.362597, 8.973429], [1.898017, 2.303607, 8.357304], [4.034691, 0.800221, 8.097031], [1.908363, 4.811843, 7.488664], [4.006992, 3.318017, 7.15201], [1.927036, 0.279715, 6.6338], [4.087339, 5.932437, 6.440707], [1.83123, 2.814923, 5.738351], [4.054491, 1.120839, 5.417629], [7.037611, 2.467743, 15.39918], [9.07595, 0.773659, 15.719902], [7.070459, 4.809463, 16.422258], [9.171756, 3.308868, 16.615351], [6.990112, 0.270566, 17.133561], [9.153083, 5.930057, 17.470215], [7.017811, 2.788362, 18.078582], [9.142737, 1.284975, 18.338855], [7.028671, 5.379304, 18.95498], [9.154305, 3.832356, 19.229319], [7.016768, 0.773532, 19.828741], [7.452868, 6.391709, 0.158224], [5.315331, 3.332886, 0.757645], [7.440965, 1.785938, 1.031984], [5.326899, 5.880266, 1.648109], [7.451825, 4.376879, 1.908382], [5.316553, 1.235184, 2.516749], [7.479525, 6.894676, 2.853404], [5.29788, 3.856374, 3.371614], [7.399177, 2.355778, 3.564706], [5.393686, 6.391582, 4.267062], [7.432025, 4.697498, 4.587784], [6.153545, 6.044402, 14.569336], [8.376806, 4.350318, 14.248614], [6.120697, 1.232805, 13.546257], [8.281, 6.885527, 13.353165], [6.201045, 3.847225, 12.834955], [8.299673, 2.353398, 12.4983], [6.173345, 6.365021, 11.889934], [8.310019, 4.861634, 11.62966], [6.162485, 1.802645, 11.013536], [8.298451, 0.255697, 10.739197], [6.174388, 4.350191, 10.139775], [8.295248, 2.81505, 9.847189], [6.171185, 6.909545, 9.247768], [8.307151, 5.362597, 8.973429], [6.159617, 2.303607, 8.357304], [8.296291, 0.800221, 8.097031], [6.169963, 4.811843, 7.488664], [8.268592, 3.318017, 7.15201], [6.188636, 0.279715, 6.6338], [8.348939, 5.932437, 6.440707], [6.09283, 2.814923, 5.738351], [8.316091, 1.120839, 5.417629]]}, "relaxed_by_dft_angstrom": {"symbols": ["Ru", "Ru", "Ru", "Ru", "Ru", "Ru", "Ru", "Ru", "Ru", "Ru", "Ru", "Ru", "Ru", "Ru", "Ru", "Ru", "Ru", "Ru", "Ru", "Ru", "Ru", "Ru", "Ru", "Ru", "Ru", "Ru", "Ru", "Ru", "Ru", "Ru", "Ru", "Ru", "Ru", "Ru", "Ru", "Ru", "Ru", "Ru", "Ru", "Ru", "Ru", "Ru", "Ru", "Ru", "Ru", "Ru", "Ru", "Ru", "Ru", "Ru", "Ru", "Ru", "Ru", "Ru", "Ru", "Ru", "Ru", "Ru", "Ru", "Ru", "Ru", "Ru", "Ru", "Ru", "Ru", "Ru", "Ru", "Ru", "Ru", "Ru", "Ru", "Ru", "Ru", "Ru", "Ru", "Ru", "Ru", "Ru", "Ru", "Ru", "Ru", "Ru", "Ru", "Ru", "Ru", "Ru", "Ru", "Ru"], "cell": [[8.5232, 0.0, 0.0], [0.0, 7.153318, 0.0], [1.70464, 0.0, 19.963102]], "positions": [[2.792939, 2.470579, 15.385663], [4.820038, 0.774963, 15.722525], [2.79721, 4.809615, 16.422747], [4.915034, 3.316141, 16.624051], [2.727698, 0.266132, 17.116726], [4.895806, 5.927528, 17.459346], [2.752251, 2.7919, 18.072593], [4.882865, 1.288611, 18.333454], [2.772863, 5.387952, 18.953972], [4.893718, 3.840813, 19.221853], [2.755332, 0.76991, 19.826138], [3.191104, 6.395331, 0.160826], [1.052719, 3.324428, 0.765111], [3.173573, 1.777289, 1.032992], [1.063571, 5.87663, 1.65351], [3.194185, 4.373341, 1.914371], [1.05063, 1.237713, 2.527618], [3.218738, 6.89911, 2.870238], [1.031402, 3.849101, 3.362913], [3.149226, 2.355627, 3.564217], [1.126398, 6.390279, 4.264439], [3.153497, 4.694662, 4.601301], [1.875017, 6.047238, 14.582852], [4.109518, 4.351622, 14.24599], [1.870746, 1.232956, 13.545768], [4.014522, 6.8928, 13.344464], [1.940258, 3.842791, 12.851789], [4.03375, 2.350869, 12.509169], [1.915705, 6.368559, 11.895922], [4.046691, 4.86527, 11.635061], [1.895093, 1.811293, 11.014543], [4.035839, 0.264154, 10.746662], [1.912624, 4.346569, 10.142377], [4.033812, 2.818672, 9.844587], [1.910598, 6.901087, 9.240302], [4.051343, 5.353948, 8.972421], [1.899745, 2.299971, 8.351903], [4.030731, 0.796682, 8.091042], [1.912686, 4.814372, 7.477795], [4.006178, 3.322451, 7.135175], [1.931914, 0.272442, 6.6425], [4.07569, 5.932286, 6.441196], [1.836918, 2.81362, 5.740974], [4.071419, 1.118003, 5.404112], [7.054539, 2.470579, 15.385663], [9.081638, 0.774963, 15.722525], [7.05881, 4.809615, 16.422747], [9.176634, 3.316141, 16.624051], [6.989298, 0.266132, 17.116726], [9.157406, 5.927528, 17.459346], [7.013851, 2.7919, 18.072593], [9.144465, 1.288611, 18.333454], [7.034463, 5.387952, 18.953972], [9.155318, 3.840813, 19.221853], [7.016932, 0.76991, 19.826138], [7.452704, 6.395331, 0.160826], [5.314319, 3.324428, 0.765111], [7.435173, 1.777289, 1.032992], [5.325171, 5.87663, 1.65351], [7.455785, 4.373341, 1.914371], [5.31223, 1.237713, 2.527618], [7.480338, 6.89911, 2.870238], [5.293002, 3.849101, 3.362913], [7.410826, 2.355627, 3.564217], [5.387998, 6.390279, 4.264439], [7.415097, 4.694662, 4.601301], [6.136617, 6.047238, 14.582852], [8.371118, 4.351622, 14.24599], [6.132346, 1.232956, 13.545768], [8.276122, 6.8928, 13.344464], [6.201858, 3.842791, 12.851789], [8.29535, 2.350869, 12.509169], [6.177305, 6.368559, 11.895922], [8.308291, 4.86527, 11.635061], [6.156693, 1.811293, 11.014543], [8.297439, 0.264154, 10.746662], [6.174224, 4.346569, 10.142377], [8.295412, 2.818672, 9.844587], [6.172198, 6.901087, 9.240302], [8.312943, 5.353948, 8.972421], [6.161345, 2.299971, 8.351903], [8.292331, 0.796682, 8.091042], [6.174286, 4.814372, 7.477795], [8.267778, 3.322451, 7.135175], [6.193514, 0.272442, 6.6425], [8.33729, 5.932286, 6.441196], [6.098518, 2.81362, 5.740974], [8.333019, 1.118003, 5.404112]]}}, {"cell": "Σ7(21-30) tilt boundary with one Al", "site": "in place of one Ru, 0.1 Å from site 2, 10 neighbours at 2.56–2.82 Å and the next at 3.64", "energy_from_the_grain_eV": -0.514, "k_mesh": [4, 5, 2], "energy_eV": -513018.3110802818, "stress_GPa": [[-2.2258, 0.0195, -0.2962], [0.0195, -1.4357, -0.0168], [-0.2962, -0.0168, 0.1717]], "total_site_moment_bohr_magnetons": 0.0, "start_made_by": "relaxation in the learned potential PET-OMat", "start_angstrom": {"symbols": ["Ru", "Ru", "Ru", "Ru", "Ru", "Ru", "Ru", "Ru", "Ru", "Ru", "Ru", "Ru", "Ru", "Ru", "Ru", "Ru", "Ru", "Ru", "Ru", "Ru", "Ru", "Ru", "Ru", "Ru", "Ru", "Ru", "Ru", "Ru", "Ru", "Ru", "Ru", "Ru", "Ru", "Ru", "Ru", "Ru", "Ru", "Ru", "Ru", "Ru", "Ru", "Ru", "Al", "Ru", "Ru", "Ru", "Ru", "Ru", "Ru", "Ru", "Ru", "Ru", "Ru", "Ru", "Ru", "Ru", "Ru", "Ru", "Ru", "Ru", "Ru", "Ru", "Ru", "Ru", "Ru", "Ru", "Ru", "Ru", "Ru", "Ru", "Ru", "Ru", "Ru", "Ru", "Ru", "Ru", "Ru", "Ru", "Ru", "Ru", "Ru", "Ru", "Ru", "Ru", "Ru", "Ru", "Ru", "Ru"], "cell": [[8.5232, 0.0, 0.0], [0.0, 7.153318, 0.0], [1.70464, 0.0, 19.963102]], "positions": [[2.788703, 2.475253, 15.392405], [4.816459, 0.777407, 15.72673], [2.79239, 4.812349, 16.427864], [4.909576, 3.318853, 16.633259], [2.722244, 0.270861, 17.123327], [4.88935, 5.931044, 17.466876], [2.745238, 2.795686, 18.080573], [4.87459, 1.29165, 18.342993], [2.763697, 5.390717, 18.959634], [4.885473, 3.844338, 19.229804], [2.747526, 0.772938, 19.834694], [3.179975, 6.397236, 0.170548], [1.04305, 3.329389, 0.767732], [3.164723, 1.781706, 1.047824], [1.049075, 5.874806, 1.659813], [3.182393, 4.374615, 1.925528], [1.042944, 1.242764, 2.539112], [3.203003, 6.899475, 2.878458], [1.013557, 3.852735, 3.348573], [3.150017, 2.359, 3.593852], [1.101971, 6.399403, 4.26713], [3.12632, 4.74523, 4.629518], [1.882843, 6.051906, 14.585243], [4.115302, 4.35282, 14.25378], [1.879291, 1.235679, 13.548554], [4.023287, 6.896007, 13.348125], [1.949311, 3.846377, 12.857043], [4.04325, 2.352825, 12.512281], [1.926707, 6.371623, 11.900247], [4.058224, 4.865999, 11.641547], [1.907526, 1.818735, 11.006718], [4.047711, 0.266291, 10.749487], [1.925234, 4.345179, 10.144854], [4.050302, 2.822981, 9.849466], [1.923174, 6.888202, 9.237856], [4.072155, 5.353298, 8.987309], [1.917447, 2.286743, 8.379975], [4.045875, 0.799935, 8.08835], [1.936495, 4.86407, 7.472348], [4.02211, 3.330891, 7.127977], [1.943113, 0.250736, 6.643973], [4.113233, 5.920091, 6.464678], [1.805247, 2.763758, 5.754686], [4.07994, 1.113977, 5.38194], [7.049562, 2.474885, 15.394239], [9.078924, 0.777424, 15.725309], [7.053599, 4.81201, 16.428105], [9.171944, 3.318865, 16.630972], [6.983203, 0.270264, 17.122728], [9.151216, 5.931133, 17.465127], [7.006052, 2.794388, 18.079633], [9.13693, 1.29195, 18.339689], [7.02476, 5.391285, 18.959172], [9.145509, 3.844336, 19.226843], [7.005574, 0.772457, 19.832215], [7.442669, 6.399127, 0.16605], [5.301101, 3.32574, 0.773476], [7.425628, 1.78049, 1.036418], [5.31176, 5.878038, 1.658645], [7.43501, 4.375441, 1.914076], [5.306611, 1.234032, 2.528224], [7.463234, 6.905969, 2.87248], [5.273746, 3.856532, 3.376752], [7.388158, 2.361675, 3.563494], [5.37195, 6.385647, 4.270597], [7.405125, 4.698439, 4.601458], [6.144173, 6.05276, 14.587113], [8.377097, 4.351936, 14.253465], [6.141199, 1.236971, 13.550852], [8.285267, 6.895019, 13.348212], [6.211571, 3.8452, 12.858994], [8.306908, 2.352876, 12.510997], [6.188422, 6.371336, 11.901601], [8.320576, 4.866496, 11.639888], [6.168991, 1.813202, 11.018626], [8.309869, 0.267118, 10.750748], [6.187716, 4.347669, 10.153135], [8.307643, 2.821198, 9.84615], [6.186142, 6.907285, 9.245877], [8.325535, 5.35472, 8.979345], [6.170316, 2.299067, 8.357382], [8.308947, 0.804299, 8.091788], [6.193133, 4.8178, 7.488669], [8.267332, 3.329318, 7.133397], [6.205529, 0.274269, 6.650355], [8.335922, 5.933765, 6.450585], [6.101825, 2.819087, 5.751255], [8.312476, 1.126259, 5.418814]]}, "relaxed_by_dft_angstrom": {"symbols": ["Ru", "Ru", "Ru", "Ru", "Ru", "Ru", "Ru", "Ru", "Ru", "Ru", "Ru", "Ru", "Ru", "Ru", "Ru", "Ru", "Ru", "Ru", "Ru", "Ru", "Ru", "Ru", "Ru", "Ru", "Ru", "Ru", "Ru", "Ru", "Ru", "Ru", "Ru", "Ru", "Ru", "Ru", "Ru", "Ru", "Ru", "Ru", "Ru", "Ru", "Ru", "Ru", "Al", "Ru", "Ru", "Ru", "Ru", "Ru", "Ru", "Ru", "Ru", "Ru", "Ru", "Ru", "Ru", "Ru", "Ru", "Ru", "Ru", "Ru", "Ru", "Ru", "Ru", "Ru", "Ru", "Ru", "Ru", "Ru", "Ru", "Ru", "Ru", "Ru", "Ru", "Ru", "Ru", "Ru", "Ru", "Ru", "Ru", "Ru", "Ru", "Ru", "Ru", "Ru", "Ru", "Ru", "Ru", "Ru"], "cell": [[8.5232, 0.0, 0.0], [0.0, 7.153318, 0.0], [1.70464, 0.0, 19.963102]], "positions": [[2.788957, 2.473127, 15.393575], [4.819324, 0.776383, 15.728359], [2.793344, 4.810998, 16.42958], [4.910581, 3.318294, 16.631253], [2.723592, 0.267115, 17.121228], [4.890992, 5.930855, 17.466048], [2.748292, 2.794441, 18.080619], [4.876565, 1.290443, 18.338808], [2.767526, 5.391869, 18.959327], [4.886147, 3.844445, 19.229679], [2.748567, 0.773266, 19.83565], [3.185428, 6.395623, 0.169325], [1.045769, 3.327789, 0.764976], [3.167919, 1.781052, 1.047112], [1.049592, 5.869084, 1.658403], [3.185457, 4.377413, 1.926967], [1.051749, 1.23508, 2.526348], [3.202859, 6.896448, 2.864636], [1.015397, 3.842997, 3.350844], [3.143113, 2.356832, 3.584045], [1.110423, 6.392923, 4.269947], [3.131601, 4.739332, 4.638649], [1.884589, 6.053558, 14.584062], [4.115386, 4.355289, 14.255177], [1.873728, 1.238472, 13.546903], [4.023259, 6.896668, 13.350953], [1.948952, 3.846815, 12.855621], [4.042878, 2.3554, 12.517594], [1.925557, 6.374147, 11.901794], [4.054651, 4.869845, 11.643338], [1.904266, 1.819296, 11.008952], [4.045655, 0.268414, 10.750245], [1.92471, 4.344064, 10.14224], [4.046708, 2.819129, 9.849885], [1.922402, 6.893831, 9.231502], [4.070224, 5.362985, 8.988279], [1.908409, 2.296921, 8.382767], [4.047078, 0.803893, 8.092132], [1.937979, 4.850689, 7.474861], [4.03114, 3.328678, 7.141503], [1.93431, 0.26528, 6.635018], [4.106817, 5.928743, 6.462291], [1.796031, 2.746703, 5.75458], [4.071633, 1.127149, 5.388331], [7.048693, 2.475779, 15.39617], [9.079869, 0.776466, 15.726267], [7.055528, 4.813163, 16.429136], [9.171852, 3.316798, 16.629443], [6.987066, 0.268937, 17.123218], [9.152863, 5.929981, 17.465258], [7.008223, 2.793158, 18.080466], [9.139792, 1.29107, 18.336784], [7.029221, 5.391918, 18.959051], [9.146471, 3.84157, 19.224998], [7.006744, 0.771694, 19.830535], [7.447536, 6.397774, 0.165722], [5.302718, 3.324181, 0.77308], [7.426997, 1.778633, 1.034501], [5.313251, 5.875725, 1.657826], [7.439657, 4.375341, 1.912313], [5.311427, 1.231124, 2.521905], [7.46261, 6.904492, 2.871868], [5.280749, 3.854763, 3.379361], [7.391963, 2.360308, 3.557733], [5.36956, 6.396024, 4.270561], [7.425909, 4.706953, 4.584845], [6.146032, 6.052224, 14.585852], [8.379421, 4.351911, 14.253016], [6.140644, 1.237196, 13.552336], [8.286502, 6.892998, 13.349583], [6.2098, 3.846653, 12.85993], [8.30346, 2.355896, 12.509756], [6.188183, 6.37089, 11.90074], [8.319943, 4.868964, 11.639423], [6.165162, 1.815409, 11.025236], [8.309082, 0.270106, 10.753572], [6.185705, 4.349751, 10.153212], [8.304435, 2.820136, 9.848688], [6.184976, 6.91169, 9.248125], [8.327114, 5.356632, 8.977951], [6.162694, 2.293534, 8.361356], [8.312591, 0.805518, 8.096168], [6.185108, 4.824196, 7.493661], [8.257692, 3.335034, 7.147308], [6.197117, 0.27306, 6.657108], [8.345157, 5.91819, 6.451617], [6.105871, 2.836345, 5.751812], [8.273962, 1.109389, 5.414729]]}}, {"cell": "Σ7(21-30) tilt boundary with one Al", "site": "in place of one Ru, 0.1 Å from site 1, 10 neighbours at 2.46–2.67 Å and the next at 3.51", "energy_from_the_grain_eV": -0.406, "k_mesh": [4, 5, 2], "energy_eV": -513018.2009022396, "stress_GPa": [[-2.0967, -0.0171, -0.2528], [-0.0171, -1.3289, -0.2474], [-0.2528, -0.2474, 0.8295]], "total_site_moment_bohr_magnetons": 0.0, "start_made_by": "relaxation in the learned potential PET-OMat", "start_angstrom": {"symbols": ["Ru", "Ru", "Al", "Ru", "Ru", "Ru", "Ru", "Ru", "Ru", "Ru", "Ru", "Ru", "Ru", "Ru", "Ru", "Ru", "Ru", "Ru", "Ru", "Ru", "Ru", "Ru", "Ru", "Ru", "Ru", "Ru", "Ru", "Ru", "Ru", "Ru", "Ru", "Ru", "Ru", "Ru", "Ru", "Ru", "Ru", "Ru", "Ru", "Ru", "Ru", "Ru", "Ru", "Ru", "Ru", "Ru", "Ru", "Ru", "Ru", "Ru", "Ru", "Ru", "Ru", "Ru", "Ru", "Ru", "Ru", "Ru", "Ru", "Ru", "Ru", "Ru", "Ru", "Ru", "Ru", "Ru", "Ru", "Ru", "Ru", "Ru", "Ru", "Ru", "Ru", "Ru", "Ru", "Ru", "Ru", "Ru", "Ru", "Ru", "Ru", "Ru", "Ru", "Ru", "Ru", "Ru", "Ru", "Ru"], "cell": [[8.5232, 0.0, 0.0], [0.0, 7.153318, 0.0], [1.70464, 0.0, 19.963102]], "positions": [[2.78455, 2.510796, 15.337633], [4.819322, 0.790792, 15.727978], [2.830549, 4.837531, 16.520104], [4.94921, 3.322132, 16.626115], [2.728512, 0.296172, 17.07757], [4.934608, 5.931271, 17.444218], [2.76679, 2.777159, 18.088163], [4.892603, 1.29567, 18.333384], [2.775297, 5.388839, 18.989991], [4.904859, 3.848294, 19.208811], [2.763084, 0.773318, 19.812886], [3.203931, 6.397045, 0.155734], [1.063447, 3.331118, 0.755844], [3.182482, 1.780847, 1.031447], [1.07214, 5.881175, 1.644271], [3.203541, 4.374897, 1.913355], [1.059117, 1.239455, 2.527372], [3.225068, 6.901967, 2.868397], [1.038722, 3.851867, 3.363159], [3.154129, 2.356367, 3.567544], [1.130887, 6.395706, 4.267334], [3.160076, 4.696386, 4.601284], [1.84333, 6.065608, 14.644538], [4.100086, 4.352351, 14.285476], [1.872441, 1.214524, 13.56261], [3.999241, 6.876438, 13.371152], [1.934488, 3.839406, 12.878829], [4.022933, 2.350438, 12.522316], [1.905737, 6.360784, 11.913438], [4.034541, 4.859081, 11.647796], [1.884002, 1.810042, 11.033619], [4.025605, 0.263819, 10.767676], [1.90396, 4.344132, 10.152731], [4.023893, 2.817155, 9.855587], [1.903063, 6.900416, 9.256208], [4.042921, 5.352634, 8.985265], [1.892589, 2.297682, 8.361826], [4.023047, 0.795346, 8.103542], [1.906862, 4.814605, 7.491957], [4.001037, 3.320784, 7.147041], [1.925874, 0.272128, 6.652051], [4.068921, 5.931151, 6.447467], [1.835133, 2.817611, 5.746774], [4.065238, 1.118877, 5.415098], [7.064284, 2.47418, 15.376781], [9.054666, 0.776483, 15.732048], [7.066931, 4.808072, 16.420461], [9.191143, 3.334259, 16.605135], [6.992541, 0.277746, 17.114683], [9.164749, 5.934099, 17.418284], [7.03199, 2.796918, 18.071909], [9.150891, 1.298027, 18.328833], [7.051594, 5.391983, 18.952041], [9.16476, 3.846104, 19.211708], [7.027428, 0.774227, 19.825474], [7.458142, 6.402568, 0.158665], [5.322852, 3.33085, 0.758146], [7.444378, 1.784098, 1.03031], [5.333498, 5.879041, 1.652027], [7.462885, 4.374465, 1.911833], [5.320846, 1.241021, 2.527523], [7.487229, 6.90158, 2.867619], [5.300507, 3.850938, 3.362529], [7.418638, 2.357124, 3.56718], [5.391759, 6.396467, 4.268091], [7.42205, 4.697246, 4.601219], [6.127231, 6.055842, 14.596033], [8.352068, 4.363549, 14.242708], [6.118009, 1.231886, 13.550574], [8.263342, 6.894612, 13.352275], [6.186724, 3.845166, 12.85975], [8.28454, 2.349293, 12.529357], [6.16715, 6.365023, 11.908503], [8.299637, 4.859617, 11.64473], [6.146552, 1.8121, 11.024596], [8.288767, 0.261844, 10.759858], [6.164346, 4.34519, 10.152137], [8.287532, 2.816798, 9.856053], [6.162681, 6.900516, 9.252498], [8.30455, 5.354117, 8.982182], [6.154097, 2.29827, 8.360502], [8.28562, 0.795185, 8.102224], [6.167715, 4.814533, 7.488617], [8.26267, 3.320727, 7.146767], [6.187187, 0.271983, 6.65108], [8.331954, 5.930607, 6.447411], [6.097029, 2.817293, 5.745599], [8.327868, 1.117891, 5.414091]]}, "relaxed_by_dft_angstrom": {"symbols": ["Ru", "Ru", "Al", "Ru", "Ru", "Ru", "Ru", "Ru", "Ru", "Ru", "Ru", "Ru", "Ru", "Ru", "Ru", "Ru", "Ru", "Ru", "Ru", "Ru", "Ru", "Ru", "Ru", "Ru", "Ru", "Ru", "Ru", "Ru", "Ru", "Ru", "Ru", "Ru", "Ru", "Ru", "Ru", "Ru", "Ru", "Ru", "Ru", "Ru", "Ru", "Ru", "Ru", "Ru", "Ru", "Ru", "Ru", "Ru", "Ru", "Ru", "Ru", "Ru", "Ru", "Ru", "Ru", "Ru", "Ru", "Ru", "Ru", "Ru", "Ru", "Ru", "Ru", "Ru", "Ru", "Ru", "Ru", "Ru", "Ru", "Ru", "Ru", "Ru", "Ru", "Ru", "Ru", "Ru", "Ru", "Ru", "Ru", "Ru", "Ru", "Ru", "Ru", "Ru", "Ru", "Ru", "Ru", "Ru"], "cell": [[8.5232, 0.0, 0.0], [0.0, 7.153318, 0.0], [1.70464, 0.0, 19.963102]], "positions": [[2.772193, 2.515178, 15.347488], [4.820257, 0.793813, 15.724977], [2.840239, 4.835729, 16.546305], [4.941891, 3.334802, 16.626497], [2.728856, 0.296121, 17.089941], [4.935094, 5.939394, 17.448563], [2.762576, 2.781318, 18.087594], [4.888492, 1.302886, 18.32716], [2.771211, 5.390116, 18.998652], [4.900814, 3.850193, 19.21134], [2.760453, 0.779095, 19.810649], [3.199668, 6.403586, 0.158027], [1.060853, 3.340843, 0.7519], [3.177694, 1.785931, 1.032037], [1.069851, 5.884801, 1.645169], [3.201478, 4.380657, 1.910712], [1.055512, 1.244717, 2.536011], [3.222784, 6.903943, 2.869827], [1.038958, 3.852058, 3.364265], [3.158928, 2.360564, 3.56623], [1.129105, 6.396771, 4.265635], [3.160022, 4.699373, 4.597663], [1.859879, 6.062177, 14.656754], [4.097742, 4.337337, 14.285182], [1.880849, 1.205773, 13.56867], [4.001149, 6.863716, 13.371065], [1.93338, 3.835171, 12.869041], [4.027213, 2.340611, 12.513896], [1.908462, 6.351979, 11.906158], [4.038141, 4.851179, 11.642992], [1.88458, 1.800722, 11.033657], [4.030845, 0.256311, 10.766514], [1.909491, 4.33762, 10.154946], [4.02561, 2.809514, 9.85094], [1.904777, 6.89714, 9.257652], [4.045167, 5.347655, 8.986418], [1.893252, 2.289446, 8.360756], [4.025404, 0.789272, 8.104275], [1.907395, 4.808835, 7.48985], [4.003353, 3.314843, 7.148128], [1.925924, 0.266361, 6.652814], [4.073712, 5.925964, 6.447747], [1.836153, 2.81629, 5.746345], [4.059637, 1.117116, 5.418782], [7.051729, 2.479159, 15.376961], [9.069312, 0.792057, 15.729098], [7.066332, 4.830013, 16.412553], [9.173977, 3.357331, 16.60745], [6.994059, 0.28654, 17.106207], [9.154675, 5.943172, 17.42181], [7.030294, 2.808421, 18.075576], [9.152161, 1.306836, 18.319469], [7.049407, 5.39362, 18.955981], [9.15551, 3.847832, 19.214986], [7.024716, 0.78215, 19.821601], [7.454183, 6.408269, 0.165695], [5.319891, 3.331502, 0.756953], [7.443278, 1.789049, 1.028951], [5.329485, 5.882333, 1.654276], [7.461395, 4.382442, 1.911211], [5.317904, 1.245325, 2.522737], [7.484821, 6.903088, 2.868048], [5.299928, 3.855612, 3.362832], [7.415008, 2.359824, 3.564935], [5.389406, 6.400946, 4.265599], [7.423462, 4.698447, 4.596753], [6.128458, 6.053974, 14.585864], [8.36234, 4.365137, 14.236571], [6.117128, 1.230852, 13.547524], [8.270946, 6.881654, 13.358155], [6.182804, 3.841799, 12.863385], [8.290802, 2.343162, 12.532461], [6.171736, 6.35853, 11.903744], [8.304061, 4.853215, 11.641778], [6.147974, 1.805401, 11.02334], [8.291731, 0.254162, 10.760323], [6.169582, 4.34036, 10.150649], [8.288838, 2.809196, 9.853305], [6.165103, 6.894712, 9.251342], [8.307919, 5.350125, 8.98169], [6.156544, 2.292394, 8.358922], [8.28775, 0.789535, 8.102383], [6.168425, 4.808868, 7.49142], [8.265135, 3.317044, 7.149028], [6.186352, 0.2704, 6.650129], [8.331975, 5.926547, 6.447255], [6.096868, 2.817907, 5.7453], [8.326446, 1.11749, 5.41216]]}}, {"cell": "Σ7(21-30) tilt boundary with one Al", "site": "in place of one Ru, 0.2 Å from site 3, 9 neighbours at 2.43–2.72 Å and the next at 3.19", "energy_from_the_grain_eV": 0.086, "k_mesh": [4, 5, 2], "energy_eV": -513017.709982339, "stress_GPa": [[-2.2974, 0.1723, -0.0791], [0.1723, -1.4192, 0.1145], [-0.0791, 0.1145, -0.1711]], "total_site_moment_bohr_magnetons": 0.0, "start_made_by": "relaxation in the learned potential PET-OMat", "start_angstrom": {"symbols": ["Ru", "Ru", "Ru", "Ru", "Ru", "Ru", "Ru", "Ru", "Ru", "Ru", "Ru", "Ru", "Ru", "Ru", "Ru", "Ru", "Ru", "Ru", "Ru", "Ru", "Ru", "Ru", "Ru", "Ru", "Ru", "Ru", "Ru", "Ru", "Ru", "Ru", "Ru", "Ru", "Ru", "Ru", "Ru", "Ru", "Ru", "Ru", "Ru", "Ru", "Ru", "Ru", "Ru", "Ru", "Ru", "Ru", "Ru", "Ru", "Ru", "Ru", "Ru", "Ru", "Ru", "Ru", "Ru", "Ru", "Ru", "Ru", "Ru", "Ru", "Ru", "Ru", "Ru", "Ru", "Ru", "Al", "Ru", "Ru", "Ru", "Ru", "Ru", "Ru", "Ru", "Ru", "Ru", "Ru", "Ru", "Ru", "Ru", "Ru", "Ru", "Ru", "Ru", "Ru", "Ru", "Ru", "Ru", "Ru"], "cell": [[8.5232, 0.0, 0.0], [0.0, 7.153318, 0.0], [1.70464, 0.0, 19.963102]], "positions": [[2.790252, 2.477269, 15.392179], [4.818854, 0.78264, 15.72617], [2.799271, 4.816937, 16.429419], [4.913744, 3.324, 16.630159], [2.726925, 0.276009, 17.122448], [4.89565, 5.937522, 17.463929], [2.750665, 2.801637, 18.077618], [4.881076, 1.299255, 18.337106], [2.771828, 5.398734, 18.958635], [4.891588, 3.852356, 19.225862], [2.755759, 0.780246, 19.829337], [3.188812, 6.404134, 0.1701], [1.054165, 3.335865, 0.770683], [3.170774, 1.790148, 1.037064], [1.062017, 5.886774, 1.661187], [3.191066, 4.384271, 1.919807], [1.055974, 1.251614, 2.534817], [3.217737, 6.90905, 2.876567], [1.038554, 3.857755, 3.371043], [3.150929, 2.362294, 3.581057], [1.121951, 6.388181, 4.263151], [3.14896, 4.701115, 4.604335], [1.872663, 6.045812, 14.591316], [4.110544, 4.349974, 14.252431], [1.874376, 1.228293, 13.553183], [4.014336, 6.888279, 13.353338], [1.940892, 3.836234, 12.862251], [4.035631, 2.345316, 12.518074], [1.916857, 6.362058, 11.90479], [4.048133, 4.857817, 11.644898], [1.897245, 1.803615, 11.02345], [4.037764, 0.255969, 10.756767], [1.915697, 4.336434, 10.152381], [4.037617, 2.811933, 9.853812], [1.90972, 6.890434, 9.250722], [4.051735, 5.346874, 8.984783], [1.907398, 2.286588, 8.362023], [4.033429, 0.788568, 8.106639], [1.9191, 4.800611, 7.489746], [4.019116, 3.3146, 7.135888], [1.931942, 0.256694, 6.650185], [4.075954, 5.928702, 6.452149], [1.837312, 2.807119, 5.755635], [4.056322, 1.130149, 5.435077], [7.052135, 2.476848, 15.39176], [9.081721, 0.783504, 15.72628], [7.059812, 4.816317, 16.428517], [9.175974, 3.325389, 16.630175], [6.988048, 0.275768, 17.120698], [9.157236, 5.937796, 17.459446], [7.012047, 2.801655, 18.076444], [9.143095, 1.300598, 18.336081], [7.031712, 5.399799, 18.956645], [9.154769, 3.852462, 19.231642], [7.011811, 0.782417, 19.827501], [7.449253, 6.407898, 0.162201], [5.308926, 3.337136, 0.766376], [7.432641, 1.7889, 1.032835], [5.319642, 5.883441, 1.663184], [7.45144, 4.382898, 1.880137], [5.300844, 1.257428, 2.521144], [7.472761, 6.95528, 2.842325], [5.275669, 3.868384, 3.359254], [7.405146, 2.353461, 3.581984], [5.360782, 6.405168, 4.263494], [7.407625, 4.801945, 4.525982], [6.134053, 6.046776, 14.591109], [8.371512, 4.350509, 14.252654], [6.135153, 1.228987, 13.552455], [8.275955, 6.887986, 13.353078], [6.20318, 3.836623, 12.860463], [8.297422, 2.344868, 12.51911], [6.178634, 6.362055, 11.905101], [8.310539, 4.85801, 11.644368], [6.158837, 1.804215, 11.022491], [8.299008, 0.257185, 10.75797], [6.175145, 4.338841, 10.152282], [8.29838, 2.806899, 9.850729], [6.174734, 6.889981, 9.249295], [8.315508, 5.339497, 8.986379], [6.163142, 2.288375, 8.360981], [8.293768, 0.780262, 8.100147], [6.176989, 4.801091, 7.496214], [8.276484, 3.317601, 7.172692], [6.185818, 0.271546, 6.652873], [8.328945, 5.92533, 6.460724], [6.157831, 2.770632, 5.715466], [8.344435, 1.111717, 5.422745]]}, "relaxed_by_dft_angstrom": {"symbols": ["Ru", "Ru", "Ru", "Ru", "Ru", "Ru", "Ru", "Ru", "Ru", "Ru", "Ru", "Ru", "Ru", "Ru", "Ru", "Ru", "Ru", "Ru", "Ru", "Ru", "Ru", "Ru", "Ru", "Ru", "Ru", "Ru", "Ru", "Ru", "Ru", "Ru", "Ru", "Ru", "Ru", "Ru", "Ru", "Ru", "Ru", "Ru", "Ru", "Ru", "Ru", "Ru", "Ru", "Ru", "Ru", "Ru", "Ru", "Ru", "Ru", "Ru", "Ru", "Ru", "Ru", "Ru", "Ru", "Ru", "Ru", "Ru", "Ru", "Ru", "Ru", "Ru", "Ru", "Ru", "Ru", "Al", "Ru", "Ru", "Ru", "Ru", "Ru", "Ru", "Ru", "Ru", "Ru", "Ru", "Ru", "Ru", "Ru", "Ru", "Ru", "Ru", "Ru", "Ru", "Ru", "Ru", "Ru", "Ru"], "cell": [[8.5232, 0.0, 0.0], [0.0, 7.153318, 0.0], [1.70464, 0.0, 19.963102]], "positions": [[2.786927, 2.476374, 15.394854], [4.81903, 0.78158, 15.725693], [2.804469, 4.816571, 16.430494], [4.913403, 3.321785, 16.625464], [2.728127, 0.276599, 17.123719], [4.896593, 5.937044, 17.464063], [2.752403, 2.800036, 18.078291], [4.883421, 1.298965, 18.334983], [2.774375, 5.398662, 18.95799], [4.895577, 3.850621, 19.224013], [2.761575, 0.776636, 19.828323], [3.193932, 6.40145, 0.166015], [1.056651, 3.334502, 0.76501], [3.171645, 1.788404, 1.040503], [1.07375, 5.883085, 1.658452], [3.195188, 4.381341, 1.906818], [1.055223, 1.246864, 2.544311], [3.226362, 6.908755, 2.881286], [1.067768, 3.846076, 3.363413], [3.168035, 2.359085, 3.584165], [1.128027, 6.379822, 4.266625], [3.162652, 4.697766, 4.60379], [1.87089, 6.042619, 14.591992], [4.109616, 4.348986, 14.251992], [1.874956, 1.224744, 13.553456], [4.013832, 6.884765, 13.354187], [1.937513, 3.837507, 12.865393], [4.031896, 2.347585, 12.518886], [1.913649, 6.362356, 11.903782], [4.044707, 4.858727, 11.645402], [1.889425, 1.804291, 11.026827], [4.035334, 0.259234, 10.758451], [1.910863, 4.336366, 10.152393], [4.032072, 2.812907, 9.855968], [1.905292, 6.890059, 9.253807], [4.044311, 5.34686, 8.990234], [1.901421, 2.290321, 8.365748], [4.024894, 0.790348, 8.108368], [1.907547, 4.800772, 7.49539], [4.013895, 3.322007, 7.137285], [1.926002, 0.256238, 6.651667], [4.076652, 5.919961, 6.461644], [1.834117, 2.809618, 5.756744], [4.035326, 1.122016, 5.45092], [7.051267, 2.475959, 15.391065], [9.083877, 0.785985, 15.725238], [7.059217, 4.815708, 16.429055], [9.175543, 3.324967, 16.627776], [6.989864, 0.275957, 17.118534], [9.158351, 5.938188, 17.449948], [7.012568, 2.799427, 18.075979], [9.144645, 1.30213, 18.336591], [7.03722, 5.398486, 18.953414], [9.158557, 3.852286, 19.228955], [7.013631, 0.780798, 19.823633], [7.454664, 6.405613, 0.16133], [5.315578, 3.335491, 0.763312], [7.438881, 1.792928, 1.028217], [5.318205, 5.876218, 1.657689], [7.456581, 4.380243, 1.877359], [5.315258, 1.253633, 2.513854], [7.469305, 6.943413, 2.824677], [5.27869, 3.872564, 3.3642], [7.398398, 2.349566, 3.58644], [5.368749, 6.40671, 4.272238], [7.44522, 4.798038, 4.493185], [6.13609, 6.046385, 14.589493], [8.370689, 4.352256, 14.252329], [6.129308, 1.228012, 13.551419], [8.275244, 6.889211, 13.352807], [6.201527, 3.837891, 12.865391], [8.294155, 2.345669, 12.528128], [6.176784, 6.362771, 11.90497], [8.305141, 4.860749, 11.644073], [6.153608, 1.805518, 11.02419], [8.296111, 0.258981, 10.758096], [6.168986, 4.339874, 10.15054], [8.294319, 2.807357, 9.851536], [6.165543, 6.892249, 9.249378], [8.308564, 5.343104, 8.984619], [6.155391, 2.290986, 8.359138], [8.285192, 0.788057, 8.099815], [6.169243, 4.80359, 7.517013], [8.273252, 3.316483, 7.195697], [6.1778, 0.276187, 6.649125], [8.319208, 5.935059, 6.454829], [6.153618, 2.80111, 5.706815], [8.345512, 1.127236, 5.42474]]}}, {"cell": "clean (11-22) twin boundary", "k_mesh": [5, 5, 2], "energy_eV": -471251.61963105586, "stress_GPa": [[1.8758, 0.0, -0.0], [0.0, 1.0378, 0.0626], [-0.0, 0.0626, -0.0302]], "total_site_moment_bohr_magnetons": 0.0, "start_made_by": "relaxation in the learned potential PET-OMat", "start_angstrom": {"symbols": ["Ru", "Ru", "Ru", "Ru", "Ru", "Ru", "Ru", "Ru", "Ru", "Ru", "Ru", "Ru", "Ru", "Ru", "Ru", "Ru", "Ru", "Ru", "Ru", "Ru", "Ru", "Ru", "Ru", "Ru", "Ru", "Ru", "Ru", "Ru", "Ru", "Ru", "Ru", "Ru", "Ru", "Ru", "Ru", "Ru", "Ru", "Ru", "Ru", "Ru", "Ru", "Ru", "Ru", "Ru", "Ru", "Ru", "Ru", "Ru", "Ru", "Ru", "Ru", "Ru", "Ru", "Ru", "Ru", "Ru", "Ru", "Ru", "Ru", "Ru", "Ru", "Ru", "Ru", "Ru", "Ru", "Ru", "Ru", "Ru", "Ru", "Ru", "Ru", "Ru", "Ru", "Ru", "Ru", "Ru", "Ru", "Ru", "Ru", "Ru"], "cell": [[4.682946, 5.046903, -0.0], [-4.682946, 5.046903, -0.0], [0.0, -1.429956, 23.09771]], "positions": [[1.936356, 5.600171, 18.012226], [-1.932537, 3.076719, 18.012226], [-0.398132, -0.16113, 19.093845], [0.40195, 2.362321, 19.093845], [1.94678, 4.169196, 20.263036], [-1.942961, 1.645745, 20.263036], [-0.384989, 3.447389, 21.38852], [0.388808, 0.923937, 21.38852], [-2.73082, 2.715819, 22.542495], [2.734638, 5.239271, 22.542495], [-0.389347, 8.474634, 0.574299], [0.393165, 5.951182, 0.574299], [1.956483, 2.696162, 1.728274], [-1.952665, 5.219613, 1.728274], [-0.394693, 7.021257, 2.853759], [-4.284434, 4.497806, 2.853759], [-2.739604, 6.30468, 4.02295], [2.743423, 3.781229, 4.02295], [-0.405117, 5.590282, 5.104569], [0.408935, 8.113734, 5.104569], [-0.401537, 6.307587, 16.762403], [0.405355, 3.784136, 16.762403], [1.936608, 5.595296, 15.511534], [2.750156, 3.071845, 15.511534], [-0.398147, 4.881123, 14.43096], [0.401965, 2.357672, 14.43096], [1.9464, 4.161735, 13.259635], [-1.942581, 1.638284, 13.259635], [-0.386938, 3.440941, 12.138965], [0.390757, 5.964393, 12.138965], [1.954535, 2.702609, 10.977829], [2.73223, 5.22606, 10.977829], [-0.395073, 1.981815, 9.85716], [0.398891, 4.505266, 9.85716], [1.943326, 6.30933, 8.685835], [2.743438, 3.785878, 8.685835], [-0.404865, 5.595157, 7.605261], [0.408683, 3.071705, 7.605261], [1.939936, 4.882866, 6.354392], [-1.936118, 7.406317, 6.354392], [-2.74659, 5.600171, 18.012226], [2.750408, 3.076719, 18.012226], [-0.398132, 4.885773, 19.093845], [0.40195, 7.409224, 19.093845], [-2.736166, 4.169196, 20.263036], [-1.942961, 6.692647, 20.263036], [4.297956, 3.447389, 21.38852], [0.388808, 5.97084, 21.38852], [1.952126, 2.715819, 22.542495], [-1.948308, 5.239271, 22.542495], [-0.389347, 3.427731, 0.574299], [0.393165, 0.904279, 0.574299], [1.956483, 7.743064, 1.728274], [2.730281, 5.219613, 1.728274], [-0.394693, 1.974354, 2.853759], [0.398511, 4.497806, 2.853759], [1.943341, 6.30468, 4.02295], [-1.939523, 3.781229, 4.02295], [-0.405117, 0.54338, 5.104569], [0.408935, 3.066831, 5.104569], [-0.401537, 1.260684, 16.762403], [-4.277591, 3.784136, 16.762403], [-2.746338, 5.595296, 15.511534], [-1.93279, 3.071845, 15.511534], [-0.398147, -0.16578, 14.43096], [0.401965, 7.404574, 14.43096], [-2.736546, 4.161735, 13.259635], [-1.942581, 6.685187, 13.259635], [-0.386938, 8.487844, 12.138965], [0.390757, 0.91749, 12.138965], [-2.728411, 2.702609, 10.977829], [-1.950716, 5.22606, 10.977829], [-0.395073, 7.028718, 9.85716], [-4.284054, 4.505266, 9.85716], [-2.73962, 6.30933, 8.685835], [-1.939508, 3.785878, 8.685835], [-0.404865, 0.548254, 7.605261], [0.408683, 8.118608, 7.605261], [-2.743009, 4.882866, 6.354392], [-1.936118, 2.359414, 6.354392]]}, "relaxed_by_dft_angstrom": {"symbols": ["Ru", "Ru", "Ru", "Ru", "Ru", "Ru", "Ru", "Ru", "Ru", "Ru", "Ru", "Ru", "Ru", "Ru", "Ru", "Ru", "Ru", "Ru", "Ru", "Ru", "Ru", "Ru", "Ru", "Ru", "Ru", "Ru", "Ru", "Ru", "Ru", "Ru", "Ru", "Ru", "Ru", "Ru", "Ru", "Ru", "Ru", "Ru", "Ru", "Ru", "Ru", "Ru", "Ru", "Ru", "Ru", "Ru", "Ru", "Ru", "Ru", "Ru", "Ru", "Ru", "Ru", "Ru", "Ru", "Ru", "Ru", "Ru", "Ru", "Ru", "Ru", "Ru", "Ru", "Ru", "Ru", "Ru", "Ru", "Ru", "Ru", "Ru", "Ru", "Ru", "Ru", "Ru", "Ru", "Ru", "Ru", "Ru", "Ru", "Ru"], "cell": [[4.682946, 5.046903, 0.0], [-4.682946, 5.046903, 0.0], [0.0, -1.429956, 23.09771]], "positions": [[1.939258, 5.599033, 18.01309], [-1.93544, 3.075581, 18.01309], [-0.406529, -0.155664, 19.085657], [0.410347, 2.367787, 19.085657], [1.948109, 4.169616, 20.267463], [-1.94429, 1.646165, 20.267463], [-0.388038, 3.449269, 21.385978], [0.391856, 0.925818, 21.385978], [-2.73107, 2.711311, 22.546359], [2.734889, 5.234763, 22.546359], [-0.389597, 8.479142, 0.570435], [0.393416, 5.95569, 0.570435], [1.953435, 2.694281, 1.730817], [-1.949617, 5.217732, 1.730817], [-0.393364, 7.020837, 2.849332], [-4.285763, 4.497385, 2.849332], [-2.748002, 6.299214, 4.031138], [2.75182, 3.775763, 4.031138], [-0.402215, 5.59142, 5.103704], [0.406033, 8.114872, 5.103704], [-0.407131, 6.328487, 16.761617], [0.41095, 3.805036, 16.761617], [1.941139, 5.592477, 15.512982], [2.745625, 3.069026, 15.512982], [-0.407214, 4.881771, 14.439165], [0.411032, 2.35832, 14.439165], [1.949992, 4.158378, 13.253565], [-1.946174, 1.634926, 13.253565], [-0.389799, 3.446224, 12.144681], [0.393618, 5.969675, 12.144681], [1.951674, 2.697327, 10.972114], [2.735091, 5.220778, 10.972114], [-0.391481, 1.985172, 9.86323], [0.395299, 4.508624, 9.86323], [1.934259, 6.308682, 8.67763], [2.752505, 3.78523, 8.67763], [-0.400334, 5.597976, 7.603812], [0.404152, 3.074524, 7.603812], [1.934342, 4.861966, 6.355178], [-1.930523, 7.385417, 6.355178], [-2.743688, 5.599033, 18.01309], [2.747506, 3.075581, 18.01309], [-0.406529, 4.891239, 19.085657], [0.410347, 7.41469, 19.085657], [-2.734837, 4.169616, 20.267463], [-1.94429, 6.693068, 20.267463], [4.294908, 3.449269, 21.385978], [0.391856, 5.972721, 21.385978], [1.951876, 2.711311, 22.546359], [-1.948057, 5.234763, 22.546359], [-0.389597, 3.432239, 0.570435], [0.393416, 0.908787, 0.570435], [1.953435, 7.741184, 1.730817], [2.733329, 5.217732, 1.730817], [-0.393364, 1.973934, 2.849332], [0.397183, 4.497385, 2.849332], [1.934944, 6.299214, 4.031138], [-1.931126, 3.775763, 4.031138], [-0.402215, 0.544517, 5.103704], [0.406033, 3.067969, 5.103704], [-0.407131, 1.281584, 16.761617], [-4.271996, 3.805036, 16.761617], [-2.741807, 5.592477, 15.512982], [-1.937321, 3.069026, 15.512982], [-0.407214, -0.165132, 14.439165], [0.411032, 7.405223, 14.439165], [-2.732954, 4.158378, 13.253565], [-1.946174, 6.681829, 13.253565], [-0.389799, 8.493127, 12.144681], [0.393618, 0.922772, 12.144681], [-2.731272, 2.697327, 10.972114], [-1.947855, 5.220778, 10.972114], [-0.391481, 7.032075, 9.86323], [-4.287647, 4.508624, 9.86323], [-2.748687, 6.308682, 8.67763], [-1.930441, 3.78523, 8.67763], [-0.400334, 0.551073, 7.603812], [0.404152, 8.121427, 7.603812], [-2.748604, 4.861966, 6.355178], [-1.930523, 2.338514, 6.355178]]}}, {"cell": "(11-22) twin boundary with one Al", "site": "in place of one Ru, 0.1 Å from site 3, with like sites only 2.65 Å apart, 12 neighbours at 2.62–2.79 Å and the next at 3.73", "energy_from_the_grain_eV": -0.252, "k_mesh": [5, 5, 2], "energy_eV": -465902.31698908034, "stress_GPa": [[1.5026, -0.0198, 0.0077], [-0.0198, 0.7192, 0.066], [0.0077, 0.066, -0.0118]], "total_site_moment_bohr_magnetons": 0.0, "start_made_by": "relaxation in the learned potential PET-OMat", "start_angstrom": {"symbols": ["Ru", "Ru", "Ru", "Ru", "Ru", "Ru", "Ru", "Ru", "Ru", "Ru", "Ru", "Ru", "Ru", "Ru", "Ru", "Ru", "Ru", "Ru", "Ru", "Ru", "Ru", "Ru", "Ru", "Ru", "Ru", "Ru", "Ru", "Ru", "Ru", "Ru", "Ru", "Ru", "Ru", "Ru", "Ru", "Ru", "Ru", "Ru", "Ru", "Ru", "Ru", "Ru", "Ru", "Ru", "Ru", "Ru", "Ru", "Ru", "Ru", "Ru", "Ru", "Ru", "Ru", "Ru", "Ru", "Ru", "Ru", "Ru", "Ru", "Ru", "Ru", "Al", "Ru", "Ru", "Ru", "Ru", "Ru", "Ru", "Ru", "Ru", "Ru", "Ru", "Ru", "Ru", "Ru", "Ru", "Ru", "Ru", "Ru", "Ru"], "cell": [[4.682946, 5.046903, 0.0], [-4.682946, 5.046903, 0.0], [0.0, -1.429956, 23.09771]], "positions": [[1.944787, 5.60126, 18.023331], [-1.914257, 3.080911, 18.030606], [-0.40455, -0.145425, 19.086734], [0.416222, 2.364705, 19.081363], [1.95033, 4.174065, 20.275958], [-1.94101, 1.650977, 20.275536], [-0.383743, 3.453542, 21.39359], [0.397537, 0.931293, 21.394954], [-2.727111, 2.71699, 22.553637], [2.737806, 5.239505, 22.553334], [-0.385594, 8.483412, 0.575542], [0.397898, 5.959962, 0.57599], [1.956832, 2.698295, 1.736695], [-1.945901, 5.222404, 1.736194], [-0.389795, 7.024991, 2.854093], [-4.282302, 4.501189, 2.854438], [-2.744577, 6.303087, 4.0359], [2.755339, 3.77972, 4.036308], [-0.397783, 5.595175, 5.108721], [0.409067, 8.11837, 5.108828], [-0.401463, 6.303401, 16.76583], [0.415679, 3.808453, 16.765898], [1.947256, 5.592912, 15.513403], [2.708569, 3.060106, 15.525483], [-0.400136, 4.890577, 14.440512], [0.415529, 2.352887, 14.452703], [1.951719, 4.1607, 13.254718], [-1.943545, 1.636952, 13.255212], [-0.385645, 3.448425, 12.146903], [0.395903, 5.975884, 12.154524], [1.954846, 2.69802, 10.979059], [2.737682, 5.223706, 10.975227], [-0.387753, 1.988406, 9.86686], [0.399243, 4.510504, 9.867491], [1.937651, 6.311272, 8.682461], [2.755681, 3.787547, 8.68241], [-0.39664, 5.600786, 7.609471], [0.40781, 3.077011, 7.607755], [1.938059, 4.864904, 6.359529], [-1.926987, 7.387437, 6.359985], [-2.742078, 5.604087, 18.021775], [2.711469, 3.068288, 18.009703], [-0.398859, 4.902116, 19.094275], [0.426017, 7.408711, 19.108128], [-2.727195, 4.171772, 20.26898], [-1.942319, 6.698901, 20.273894], [4.296187, 3.45659, 21.393898], [0.39433, 5.981395, 21.386096], [1.955478, 2.713484, 22.548795], [-1.945017, 5.238601, 22.550067], [-0.385842, 3.437143, 0.576205], [0.396607, 0.913085, 0.575105], [1.956945, 7.745679, 1.735895], [2.736081, 5.221751, 1.735692], [-0.390067, 1.977577, 2.85462], [0.400457, 4.50073, 2.854591], [1.938247, 6.302937, 4.036236], [-1.927771, 3.779828, 4.036494], [-0.398004, 0.548128, 5.1084], [0.408905, 3.071479, 5.108775], [-0.405131, 1.297265, 16.766349], [-4.238881, 3.72347, 16.765948], [-2.740235, 5.596788, 15.514061], [-1.918333, 3.072037, 15.506389], [-0.404481, -0.158335, 14.449271], [0.426078, 7.396632, 14.426224], [-2.725648, 4.158755, 13.261874], [-1.944824, 6.685097, 13.255925], [-0.388755, 8.498866, 12.146602], [0.398939, 0.926046, 12.146099], [-2.727621, 2.7016, 10.974837], [-1.945039, 5.222437, 10.978512], [-0.38754, 7.034717, 9.867687], [-4.284852, 4.510349, 9.868457], [-2.745493, 6.310914, 8.681783], [-1.926512, 3.78792, 8.682084], [-0.396787, 0.55347, 7.60878], [0.407834, 8.124031, 7.607931], [-2.744879, 4.864927, 6.360132], [-1.927173, 2.340548, 6.359813]]}, "relaxed_by_dft_angstrom": {"symbols": ["Ru", "Ru", "Ru", "Ru", "Ru", "Ru", "Ru", "Ru", "Ru", "Ru", "Ru", "Ru", "Ru", "Ru", "Ru", "Ru", "Ru", "Ru", "Ru", "Ru", "Ru", "Ru", "Ru", "Ru", "Ru", "Ru", "Ru", "Ru", "Ru", "Ru", "Ru", "Ru", "Ru", "Ru", "Ru", "Ru", "Ru", "Ru", "Ru", "Ru", "Ru", "Ru", "Ru", "Ru", "Ru", "Ru", "Ru", "Ru", "Ru", "Ru", "Ru", "Ru", "Ru", "Ru", "Ru", "Ru", "Ru", "Ru", "Ru", "Ru", "Ru", "Al", "Ru", "Ru", "Ru", "Ru", "Ru", "Ru", "Ru", "Ru", "Ru", "Ru", "Ru", "Ru", "Ru", "Ru", "Ru", "Ru", "Ru", "Ru"], "cell": [[4.682946, 5.046903, 0.0], [-4.682946, 5.046903, 0.0], [0.0, -1.429956, 23.09771]], "positions": [[1.947784, 5.60189, 18.015876], [-1.913519, 3.076365, 18.028501], [-0.402221, -0.143496, 19.087792], [0.416679, 2.356961, 19.068637], [1.950786, 4.172425, 20.271502], [-1.947841, 1.652007, 20.276553], [-0.383755, 3.450556, 21.390737], [0.398849, 0.927405, 21.396333], [-2.72702, 2.721354, 22.553456], [2.736937, 5.239394, 22.550343], [-0.386312, 8.483414, 0.577195], [0.397391, 5.961407, 0.577499], [1.955999, 2.699468, 1.734718], [-1.94784, 5.223588, 1.734995], [-0.390163, 7.025797, 2.853618], [-4.283693, 4.501625, 2.854489], [-2.745827, 6.300561, 4.033486], [2.753309, 3.778799, 4.035976], [-0.399652, 5.594249, 5.111147], [0.407999, 8.11836, 5.109037], [-0.400442, 6.298727, 16.76691], [0.405439, 3.812624, 16.765994], [1.950703, 5.594202, 15.519739], [2.71861, 3.072236, 15.525193], [-0.39706, 4.884169, 14.439776], [0.418331, 2.347636, 14.465702], [1.952537, 4.159815, 13.258357], [-1.948161, 1.638691, 13.253647], [-0.385633, 3.445309, 12.150073], [0.395204, 5.972072, 12.161368], [1.953284, 2.695749, 10.982687], [2.736426, 5.225147, 10.977546], [-0.389433, 1.989851, 9.865869], [0.399345, 4.513463, 9.868106], [1.936391, 6.309537, 8.685017], [2.756511, 3.789442, 8.684549], [-0.399276, 5.599899, 7.610122], [0.406012, 3.07697, 7.60889], [1.937671, 4.865574, 6.360316], [-1.929121, 7.389294, 6.360022], [-2.731457, 5.603542, 18.027915], [2.719474, 3.080399, 18.010117], [-0.396026, 4.895361, 19.094989], [0.418353, 7.405, 19.105222], [-2.727741, 4.164972, 20.265683], [-1.942502, 6.69933, 20.271596], [4.297596, 3.456403, 21.393697], [0.39308, 5.977756, 21.378221], [1.952721, 2.711369, 22.546321], [-1.94687, 5.243382, 22.546656], [-0.387328, 3.437814, 0.577803], [0.39635, 0.909461, 0.573063], [1.955937, 7.743911, 1.733436], [2.736728, 5.223039, 1.735389], [-0.390172, 1.978472, 2.853959], [0.398928, 4.500437, 2.854892], [1.937179, 6.303815, 4.036014], [-1.927597, 3.780917, 4.036932], [-0.400732, 0.548424, 5.108393], [0.409162, 3.070306, 5.108651], [-0.390023, 1.299608, 16.766718], [-4.243111, 3.734093, 16.767397], [-2.729219, 5.595824, 15.50715], [-1.915455, 3.067955, 15.506186], [-0.401809, -0.153056, 14.448438], [0.420153, 7.394842, 14.429087], [-2.726177, 4.152628, 13.264487], [-1.943357, 6.687532, 13.258447], [-0.387234, 8.497867, 12.146074], [0.399966, 0.922348, 12.143179], [-2.727578, 2.707708, 10.974203], [-1.945878, 5.229509, 10.981793], [-0.387826, 7.036185, 9.866805], [-4.28559, 4.509543, 9.870595], [-2.74643, 6.312396, 8.683469], [-1.929359, 3.788087, 8.68361], [-0.397485, 0.552808, 7.607007], [0.407177, 8.123136, 7.608727], [-2.745307, 4.865658, 6.361157], [-1.928881, 2.342815, 6.35832]]}}, {"cell": "(11-22) twin boundary with one Al", "site": "in place of one Ru, 0.0 Å from site 1, with like sites only 2.50 Å apart, 11 neighbours at 2.53–2.76 Å and the next at 3.65", "energy_from_the_grain_eV": -0.169, "k_mesh": [5, 5, 2], "energy_eV": -465902.23462379875, "stress_GPa": [[1.826, -0.0491, 0.0199], [-0.0491, 0.7843, 0.2917], [0.0199, 0.2917, -0.1506]], "total_site_moment_bohr_magnetons": 0.0, "start_made_by": "relaxation in the learned potential PET-OMat", "start_angstrom": {"symbols": ["Ru", "Ru", "Ru", "Ru", "Ru", "Ru", "Ru", "Ru", "Ru", "Ru", "Ru", "Ru", "Ru", "Ru", "Ru", "Ru", "Ru", "Ru", "Ru", "Ru", "Ru", "Ru", "Ru", "Ru", "Ru", "Ru", "Ru", "Ru", "Ru", "Ru", "Ru", "Ru", "Ru", "Ru", "Ru", "Ru", "Ru", "Ru", "Ru", "Ru", "Ru", "Ru", "Ru", "Ru", "Ru", "Ru", "Ru", "Ru", "Ru", "Ru", "Ru", "Ru", "Ru", "Ru", "Ru", "Ru", "Ru", "Ru", "Ru", "Ru", "Ru", "Ru", "Ru", "Ru", "Ru", "Ru", "Ru", "Ru", "Ru", "Ru", "Ru", "Ru", "Ru", "Ru", "Ru", "Ru", "Al", "Ru", "Ru", "Ru"], "cell": [[4.682946, 5.046903, 0.0], [-4.682946, 5.046903, 0.0], [0.0, -1.429956, 23.09771]], "positions": [[1.94212, 5.60146, 18.018401], [-1.931283, 3.078419, 18.017771], [-0.402936, -0.152411, 19.09141], [0.413943, 2.370352, 19.089856], [1.951776, 4.172549, 20.272243], [-1.940656, 1.64974, 20.271941], [-0.384705, 3.453259, 21.390029], [0.395236, 0.929415, 21.391453], [-2.726212, 2.714777, 22.551529], [2.738931, 5.238093, 22.55084], [-0.386122, 8.482804, 0.57468], [0.397093, 5.959473, 0.574572], [1.95945, 2.698541, 1.735786], [-1.945525, 5.22203, 1.736409], [-0.386278, 7.0238, 2.854645], [-4.280378, 4.49741, 2.852219], [-2.745229, 6.299337, 4.039341], [2.757344, 3.779952, 4.034951], [-0.401536, 5.597436, 5.107167], [0.413552, 8.120591, 5.111024], [-0.403894, 6.330102, 16.766859], [0.414206, 3.805204, 16.765831], [1.944305, 5.591282, 15.51827], [2.748384, 3.068882, 15.518527], [-0.405298, 4.882609, 14.444226], [0.41298, 2.358857, 14.444833], [1.953622, 4.1585, 13.256823], [-1.94383, 1.632606, 13.260251], [-0.384344, 3.442344, 12.142165], [0.395902, 5.967242, 12.149322], [1.95362, 2.692541, 10.976794], [2.7393, 5.221418, 10.970006], [-0.4039, 2.004544, 9.895882], [0.402567, 4.507953, 9.867435], [1.927492, 6.321457, 8.697126], [2.755253, 3.770288, 8.683716], [-0.401428, 5.593359, 7.609006], [0.394081, 3.08887, 7.589586], [1.929545, 4.854179, 6.32787], [-1.925612, 7.388084, 6.370001], [-2.740822, 5.601612, 18.018023], [2.751952, 3.078635, 18.017891], [-0.402943, 4.894265, 19.091488], [0.413658, 7.41712, 19.089815], [-2.731592, 4.172656, 20.272189], [-1.94079, 6.696291, 20.272032], [4.298472, 3.452471, 21.390758], [0.395734, 5.976283, 21.390851], [1.955696, 2.714865, 22.551497], [-1.944093, 5.238511, 22.550087], [-0.385561, 3.435069, 0.576084], [0.397518, 0.912789, 0.574967], [1.955385, 7.748369, 1.734653], [2.736605, 5.221874, 1.734882], [-0.385952, 1.973303, 2.856808], [0.402579, 4.499552, 2.85262], [1.94185, 6.300886, 4.043581], [-1.927635, 3.777208, 4.02048], [-0.390437, 0.543882, 5.104174], [0.404771, 3.077663, 5.106692], [-0.404134, 1.282643, 16.767577], [-4.268516, 3.805978, 16.766858], [-2.738127, 5.593364, 15.517204], [-1.934034, 3.068889, 15.517437], [-0.403944, -0.165124, 14.443527], [0.414303, 7.403722, 14.446418], [-2.730122, 4.157608, 13.260625], [-1.943287, 6.682529, 13.253712], [-0.390394, 8.491163, 12.156691], [0.397248, 0.917697, 12.154538], [-2.726993, 2.69386, 10.980151], [-1.945441, 5.218545, 10.980506], [-0.391833, 7.033154, 9.853219], [-4.289044, 4.488527, 9.878022], [-2.717787, 6.311328, 8.687341], [-1.927561, 3.789945, 8.678572], [-0.384293, 0.568417, 7.628872], [0.426948, 8.108725, 7.61642], [-2.748125, 4.878777, 6.352013], [-1.923903, 2.343748, 6.353492]]}, "relaxed_by_dft_angstrom": {"symbols": ["Ru", "Ru", "Ru", "Ru", "Ru", "Ru", "Ru", "Ru", "Ru", "Ru", "Ru", "Ru", "Ru", "Ru", "Ru", "Ru", "Ru", "Ru", "Ru", "Ru", "Ru", "Ru", "Ru", "Ru", "Ru", "Ru", "Ru", "Ru", "Ru", "Ru", "Ru", "Ru", "Ru", "Ru", "Ru", "Ru", "Ru", "Ru", "Ru", "Ru", "Ru", "Ru", "Ru", "Ru", "Ru", "Ru", "Ru", "Ru", "Ru", "Ru", "Ru", "Ru", "Ru", "Ru", "Ru", "Ru", "Ru", "Ru", "Ru", "Ru", "Ru", "Ru", "Ru", "Ru", "Ru", "Ru", "Ru", "Ru", "Ru", "Ru", "Ru", "Ru", "Ru", "Ru", "Ru", "Ru", "Al", "Ru", "Ru", "Ru"], "cell": [[4.682946, 5.046903, 0.0], [-4.682946, 5.046903, 0.0], [0.0, -1.429956, 23.09771]], "positions": [[1.944088, 5.600989, 18.015757], [-1.93119, 3.079184, 18.018991], [-0.402689, -0.15221, 19.090894], [0.415504, 2.371765, 19.090879], [1.953908, 4.173971, 20.27238], [-1.942174, 1.650987, 20.270638], [-0.383766, 3.455682, 21.388071], [0.396067, 0.931759, 21.391183], [-2.725988, 2.718528, 22.552137], [2.738845, 5.240852, 22.551574], [-0.38383, 8.486531, 0.572095], [0.397593, 5.963168, 0.575284], [1.959511, 2.702944, 1.733691], [-1.943231, 5.228008, 1.734474], [-0.388218, 7.030882, 2.852094], [-4.279737, 4.503179, 2.853583], [-2.738012, 6.310337, 4.039358], [2.757328, 3.783986, 4.027984], [-0.398533, 5.595358, 5.10539], [0.413374, 8.122919, 5.113118], [-0.403077, 6.328209, 16.767016], [0.412269, 3.804244, 16.768064], [1.944543, 5.586987, 15.518656], [2.748863, 3.064834, 15.517121], [-0.405408, 4.875197, 14.446415], [0.412697, 2.354699, 14.445628], [1.95241, 4.149941, 13.25942], [-1.942751, 1.624543, 13.262735], [-0.382792, 3.441274, 12.131183], [0.394471, 5.960337, 12.148655], [1.95266, 2.685608, 10.982855], [2.736533, 5.225765, 10.973356], [-0.408353, 1.991863, 9.890835], [0.40385, 4.501304, 9.864951], [1.934826, 6.314192, 8.705141], [2.752897, 3.753684, 8.695804], [-0.397705, 5.581525, 7.600482], [0.392375, 3.083912, 7.576298], [1.953401, 4.86874, 6.338559], [-1.91258, 7.394855, 6.374304], [-2.73999, 5.601053, 18.016245], [2.751629, 3.078369, 18.016956], [-0.402777, 4.893011, 19.093152], [0.413895, 7.416533, 19.089706], [-2.730868, 4.175038, 20.272746], [-1.941345, 6.697369, 20.271502], [4.299633, 3.45473, 21.390311], [0.39746, 5.9779, 21.391321], [1.955143, 2.717336, 22.551411], [-1.942785, 5.240638, 22.548932], [-0.38519, 3.435342, 0.572678], [0.397289, 0.916938, 0.576723], [1.955353, 7.758886, 1.73833], [2.737659, 5.223502, 1.735153], [-0.385015, 1.978055, 2.85762], [0.403002, 4.506479, 2.851107], [1.939354, 6.308065, 4.046432], [-1.926947, 3.781861, 4.021989], [-0.400167, 0.550188, 5.090911], [0.403209, 3.090392, 5.108288], [-0.402942, 1.281033, 16.768404], [-4.269055, 3.802413, 16.770186], [-2.739167, 5.589061, 15.516564], [-1.934564, 3.06632, 15.516645], [-0.405183, -0.162344, 14.441997], [0.413278, 7.40157, 14.449511], [-2.730786, 4.153794, 13.261568], [-1.944643, 6.683513, 13.251061], [-0.39096, 8.482051, 12.159853], [0.396586, 0.908587, 12.157002], [-2.726455, 2.683798, 10.987614], [-1.947681, 5.213611, 10.9814], [-0.392309, 7.032559, 9.846197], [-4.293258, 4.484456, 9.876082], [-2.716516, 6.314146, 8.694363], [-1.934136, 3.797813, 8.67343], [-0.394541, 0.547566, 7.624884], [0.430621, 8.090662, 7.62443], [-2.76544, 4.893692, 6.347673], [-1.932478, 2.367631, 6.356131]]}}, {"cell": "(11-22) twin boundary with one Al", "site": "in place of one Ru, 0.0 Å from site 2, with like sites only 2.65 Å apart, 12 neighbours at 2.63–2.74 Å and the next at 3.74", "energy_from_the_grain_eV": -0.102, "k_mesh": [5, 5, 2], "energy_eV": -465902.16697212553, "stress_GPa": [[1.8273, 0.0408, -0.0345], [0.0408, 0.8191, 0.2539], [-0.0345, 0.2539, -0.3179]], "total_site_moment_bohr_magnetons": 0.0, "start_made_by": "relaxation in the learned potential PET-OMat", "start_angstrom": {"symbols": ["Ru", "Ru", "Ru", "Ru", "Ru", "Ru", "Ru", "Ru", "Ru", "Ru", "Ru", "Ru", "Ru", "Ru", "Ru", "Ru", "Ru", "Ru", "Ru", "Ru", "Ru", "Ru", "Ru", "Ru", "Ru", "Ru", "Ru", "Ru", "Ru", "Ru", "Ru", "Ru", "Ru", "Ru", "Ru", "Ru", "Ru", "Ru", "Ru", "Ru", "Ru", "Ru", "Ru", "Ru", "Ru", "Ru", "Ru", "Ru", "Ru", "Ru", "Ru", "Ru", "Ru", "Ru", "Ru", "Ru", "Ru", "Ru", "Ru", "Ru", "Ru", "Ru", "Ru", "Ru", "Al", "Ru", "Ru", "Ru", "Ru", "Ru", "Ru", "Ru", "Ru", "Ru", "Ru", "Ru", "Ru", "Ru", "Ru", "Ru"], "cell": [[4.682946, 5.046903, 0.0], [-4.682946, 5.046903, 0.0], [0.0, -1.429956, 23.09771]], "positions": [[1.953438, 5.59871, 18.017586], [-1.927161, 3.08464, 18.023662], [-0.405504, -0.154511, 19.099032], [0.410615, 2.366775, 19.092441], [1.951365, 4.168922, 20.272221], [-1.940476, 1.650569, 20.273719], [-0.383497, 3.451352, 21.393352], [0.395638, 0.926693, 21.39365], [-2.726805, 2.712909, 22.552232], [2.738986, 5.236139, 22.551668], [-0.38525, 8.480806, 0.57657], [0.397413, 5.956666, 0.576702], [1.957157, 2.696479, 1.736188], [-1.945887, 5.219827, 1.736091], [-0.389766, 7.022891, 2.854684], [-4.281882, 4.499189, 2.853972], [-2.744573, 6.301548, 4.035774], [2.755347, 3.778363, 4.035533], [-0.397571, 5.594012, 5.107264], [0.409591, 8.117119, 5.108246], [-0.408126, 6.329355, 16.744892], [0.409922, 3.801183, 16.771863], [1.921636, 5.607795, 15.539276], [2.743849, 3.045794, 15.509423], [-0.403358, 4.886884, 14.440273], [0.422177, 2.379841, 14.428442], [1.948172, 4.15105, 13.238442], [-1.945378, 1.648839, 13.246825], [-0.389232, 3.446548, 12.162089], [0.397073, 5.973041, 12.145928], [1.956695, 2.703753, 10.969863], [2.737727, 5.221929, 10.979229], [-0.391235, 1.989524, 9.859034], [0.396878, 4.512484, 9.866946], [1.938466, 6.311848, 8.681313], [2.755685, 3.789427, 8.678808], [-0.397031, 5.600496, 7.607679], [0.40813, 3.078205, 7.605607], [1.937942, 4.864994, 6.358333], [-1.926514, 7.386812, 6.35978], [-2.749338, 5.6011, 18.022087], [2.764709, 3.078239, 18.009612], [-0.400213, 4.891462, 19.100262], [0.415824, 7.417122, 19.088791], [-2.730219, 4.173053, 20.274638], [-1.938918, 6.694159, 20.27072], [4.298878, 3.44871, 21.394876], [0.397008, 5.973245, 21.394281], [1.95609, 2.712901, 22.551203], [-1.944054, 5.237365, 22.552399], [-0.385855, 3.433453, 0.576926], [0.397564, 0.910376, 0.576554], [1.957308, 7.743113, 1.736285], [2.737152, 5.219501, 1.736118], [-0.389511, 1.975912, 2.854364], [0.40093, 4.499519, 2.853743], [1.938611, 6.301668, 4.035448], [-1.927339, 3.778272, 4.035797], [-0.39782, 0.546957, 5.106917], [0.40896, 3.070467, 5.107983], [-0.40402, 1.283678, 16.799465], [-4.2531, 3.779932, 16.800025], [-2.718428, 5.581136, 15.525592], [-1.927124, 3.066977, 15.50584], [-0.403252, -0.158678, 14.464895], [0.403911, 7.394417, 14.460477], [-2.715391, 4.163613, 13.255525], [-1.947284, 6.678297, 13.255933], [-0.400561, 8.487198, 12.1301], [0.393658, 0.943445, 12.135971], [-2.729161, 2.701834, 10.970351], [-1.944569, 5.223127, 10.970495], [-0.386741, 7.040902, 9.871914], [-4.282697, 4.513787, 9.862401], [-2.745306, 6.311489, 8.677013], [-1.926667, 3.785812, 8.683922], [-0.396489, 0.553639, 7.606974], [0.407454, 8.123826, 7.606408], [-2.744412, 4.864348, 6.358667], [-1.927357, 2.339877, 6.357964]]}, "relaxed_by_dft_angstrom": {"symbols": ["Ru", "Ru", "Ru", "Ru", "Ru", "Ru", "Ru", "Ru", "Ru", "Ru", "Ru", "Ru", "Ru", "Ru", "Ru", "Ru", "Ru", "Ru", "Ru", "Ru", "Ru", "Ru", "Ru", "Ru", "Ru", "Ru", "Ru", "Ru", "Ru", "Ru", "Ru", "Ru", "Ru", "Ru", "Ru", "Ru", "Ru", "Ru", "Ru", "Ru", "Ru", "Ru", "Ru", "Ru", "Ru", "Ru", "Ru", "Ru", "Ru", "Ru", "Ru", "Ru", "Ru", "Ru", "Ru", "Ru", "Ru", "Ru", "Ru", "Ru", "Ru", "Ru", "Ru", "Ru", "Al", "Ru", "Ru", "Ru", "Ru", "Ru", "Ru", "Ru", "Ru", "Ru", "Ru", "Ru", "Ru", "Ru", "Ru", "Ru"], "cell": [[4.682946, 5.046903, 0.0], [-4.682946, 5.046903, 0.0], [0.0, -1.429956, 23.09771]], "positions": [[1.957537, 5.595535, 18.023538], [-1.927702, 3.078863, 18.02679], [-0.403908, -0.160574, 19.094629], [0.407368, 2.362526, 19.080546], [1.950078, 4.160462, 20.272064], [-1.941502, 1.644882, 20.279742], [-0.382361, 3.450965, 21.391641], [0.397804, 0.92338, 21.390056], [-2.727157, 2.709566, 22.551267], [2.738859, 5.235354, 22.552023], [-0.384749, 8.47942, 0.575017], [0.397983, 5.955813, 0.576217], [1.957, 2.695553, 1.736454], [-1.945663, 5.218449, 1.736189], [-0.388481, 7.023618, 2.856192], [-4.282205, 4.500119, 2.852943], [-2.743973, 6.301715, 4.035918], [2.755545, 3.778115, 4.032875], [-0.397196, 5.595984, 5.108253], [0.410021, 8.11969, 5.108656], [-0.40739, 6.329372, 16.746656], [0.417382, 3.799605, 16.767804], [1.926138, 5.61605, 15.544377], [2.742386, 3.037761, 15.508829], [-0.406061, 4.882516, 14.443437], [0.414697, 2.378628, 14.423869], [1.955223, 4.162947, 13.24741], [-1.938039, 1.658406, 13.244336], [-0.384115, 3.437599, 12.165443], [0.397518, 5.972967, 12.143131], [1.955463, 2.716392, 10.968612], [2.7388, 5.217606, 10.9821], [-0.394198, 1.995652, 9.855907], [0.395767, 4.518855, 9.867129], [1.937384, 6.318739, 8.682552], [2.755078, 3.797121, 8.67575], [-0.401476, 5.60399, 7.609857], [0.408114, 3.080978, 7.603801], [1.93885, 4.866689, 6.356324], [-1.926985, 7.388741, 6.361423], [-2.745732, 5.593137, 18.018361], [2.761223, 3.068335, 18.018233], [-0.400352, 4.890349, 19.105834], [0.417268, 7.416137, 19.087173], [-2.727203, 4.167781, 20.277762], [-1.939056, 6.687527, 20.272298], [4.299185, 3.449506, 21.395576], [0.398283, 5.969486, 21.393967], [1.957144, 2.710847, 22.551235], [-1.943907, 5.235871, 22.554159], [-0.385253, 3.432328, 0.577101], [0.397809, 0.909181, 0.576211], [1.956849, 7.742833, 1.736862], [2.736938, 5.217928, 1.737134], [-0.388733, 1.97634, 2.853659], [0.400536, 4.499481, 2.853751], [1.938393, 6.301309, 4.035991], [-1.926674, 3.778786, 4.035634], [-0.399855, 0.546636, 5.105312], [0.407933, 3.071088, 5.108096], [-0.39609, 1.281259, 16.78488], [-4.272732, 3.779845, 16.796917], [-2.729038, 5.586847, 15.52305], [-1.934767, 3.07545, 15.516312], [-0.390219, -0.16062, 14.455705], [0.40509, 7.387096, 14.465889], [-2.722813, 4.170186, 13.25777], [-1.948907, 6.677147, 13.257245], [-0.39326, 8.489645, 12.131256], [0.391048, 0.946623, 12.126214], [-2.729141, 2.70814, 10.967262], [-1.944407, 5.226809, 10.974762], [-0.386588, 7.037643, 9.879488], [-4.283746, 4.519601, 9.858388], [-2.745754, 6.314083, 8.676524], [-1.925366, 3.781072, 8.689728], [-0.395365, 0.551665, 7.605275], [0.404404, 8.126329, 7.603027], [-2.743613, 4.867136, 6.360558], [-1.928476, 2.343257, 6.359212]]}}, {"cell": "clean Σ7(0001) twist boundary", "k_mesh": [5, 5, 1], "energy_eV": -494812.4085025816, "stress_GPa": [[0.6578, 0.0154, 0.0758], [0.0154, 0.58, 0.4806], [0.0758, 0.4806, -0.583]], "total_site_moment_bohr_magnetons": 0.0, "start_made_by": "relaxation in the learned potential PET-OMat", "start_angstrom": {"symbols": ["Ru", "Ru", "Ru", "Ru", "Ru", "Ru", "Ru", "Ru", "Ru", "Ru", "Ru", "Ru", "Ru", "Ru", "Ru", "Ru", "Ru", "Ru", "Ru", "Ru", "Ru", "Ru", "Ru", "Ru", "Ru", "Ru", "Ru", "Ru", "Ru", "Ru", "Ru", "Ru", "Ru", "Ru", "Ru", "Ru", "Ru", "Ru", "Ru", "Ru", "Ru", "Ru", "Ru", "Ru", "Ru", "Ru", "Ru", "Ru", "Ru", "Ru", "Ru", "Ru", "Ru", "Ru", "Ru", "Ru", "Ru", "Ru", "Ru", "Ru", "Ru", "Ru", "Ru", "Ru", "Ru", "Ru", "Ru", "Ru", "Ru", "Ru", "Ru", "Ru", "Ru", "Ru", "Ru", "Ru", "Ru", "Ru", "Ru", "Ru", "Ru", "Ru", "Ru", "Ru"], "cell": [[6.75925, 2.341473, 0.0], [1.35185, 7.024419, 0.0], [0.225308, 2.809767, 25.827049]], "positions": [[0.902868, 3.211576, 22.634739], [6.273424, 4.771866, 20.570507], [2.272997, 5.568204, 22.641307], [0.995891, 4.755861, 20.528429], [3.634771, 7.895809, 22.659712], [2.262351, 7.191777, 20.583], [4.953037, 10.230827, 22.644286], [3.587868, 9.466134, 20.482817], [4.951775, 5.563034, 22.679891], [3.578474, 4.743721, 20.551294], [6.321469, 7.865378, 22.657082], [4.992962, 7.099325, 20.512741], [7.659033, 10.244788, 22.645814], [6.302421, 9.418321, 20.603267], [0.686711, 0.401295, 1.081702], [7.665914, 11.79725, 24.779835], [2.037118, 2.747386, 1.080806], [0.915997, 4.772589, 24.774962], [3.38613, 5.085299, 1.077103], [2.259016, 7.119687, 24.779676], [4.741876, 7.427949, 1.081066], [3.609691, 9.457248, 24.762253], [4.742724, 2.742212, 1.099537], [3.611227, 4.769961, 24.778631], [6.094287, 5.078427, 1.082655], [4.96678, 7.113478, 24.78574], [7.437415, 7.425723, 1.085965], [6.316775, 9.451075, 24.780367], [2.073836, 7.429092, 5.292091], [7.447708, 8.988986, 3.225661], [2.058842, 2.777042, 5.256673], [0.695641, 1.953935, 3.215358], [3.355308, 5.101786, 5.345286], [2.030174, 4.332796, 3.208727], [4.771797, 7.448068, 5.310386], [3.399852, 6.637977, 3.18046], [4.764372, 2.740607, 5.386003], [3.401707, 1.964692, 3.215275], [6.095573, 5.000514, 5.281654], [4.718445, 4.304192, 3.206577], [7.356886, 7.44464, 5.325313], [6.078654, 6.628881, 3.219114], [1.527866, 5.028132, 16.110754], [6.664718, 7.181141, 18.223745], [4.035603, 4.066397, 16.116173], [2.498455, 3.848061, 18.25843], [7.931295, 10.066205, 16.132493], [6.378504, 9.893301, 18.171444], [3.668701, 6.715937, 16.137154], [2.118374, 6.446765, 18.192878], [6.184978, 5.710265, 16.138042], [4.672639, 5.524188, 18.300774], [3.288831, 9.412189, 16.096887], [0.430285, 2.116533, 18.216664], [5.777623, 8.407314, 16.131516], [4.251338, 8.155354, 18.227038], [1.547048, 5.052375, 11.862162], [6.749485, 7.171768, 13.999498], [4.0543, 4.053639, 11.860983], [2.508498, 3.827598, 13.985798], [7.913766, 10.072383, 11.869683], [6.371462, 9.851587, 13.999765], [3.662779, 6.722991, 11.852136], [2.12053, 6.497933, 13.99763], [6.176185, 5.726581, 11.863688], [4.634583, 5.501326, 14.008517], [1.924368, 2.37216, 11.861516], [0.383234, 2.151433, 13.992624], [5.788143, 8.395804, 11.874574], [4.242523, 8.169536, 14.001038], [1.635983, 5.043784, 7.643166], [6.769664, 7.19568, 9.746989], [4.04586, 4.058929, 7.639888], [2.518893, 3.815795, 9.731402], [7.87046, 10.105978, 7.635613], [5.010824, 2.811502, 9.765272], [3.630803, 6.701983, 7.554616], [2.112703, 6.516207, 9.725546], [6.170389, 5.782035, 7.66414], [4.627182, 5.50647, 9.725727], [1.912656, 2.330351, 7.690208], [0.361871, 2.15711, 9.729363], [5.796156, 8.373907, 7.608014], [4.259148, 8.157594, 9.742872]]}, "relaxed_by_dft_angstrom": {"symbols": ["Ru", "Ru", "Ru", "Ru", "Ru", "Ru", "Ru", "Ru", "Ru", "Ru", "Ru", "Ru", "Ru", "Ru", "Ru", "Ru", "Ru", "Ru", "Ru", "Ru", "Ru", "Ru", "Ru", "Ru", "Ru", "Ru", "Ru", "Ru", "Ru", "Ru", "Ru", "Ru", "Ru", "Ru", "Ru", "Ru", "Ru", "Ru", "Ru", "Ru", "Ru", "Ru", "Ru", "Ru", "Ru", "Ru", "Ru", "Ru", "Ru", "Ru", "Ru", "Ru", "Ru", "Ru", "Ru", "Ru", "Ru", "Ru", "Ru", "Ru", "Ru", "Ru", "Ru", "Ru", "Ru", "Ru", "Ru", "Ru", "Ru", "Ru", "Ru", "Ru", "Ru", "Ru", "Ru", "Ru", "Ru", "Ru", "Ru", "Ru", "Ru", "Ru", "Ru", "Ru"], "cell": [[6.75925, 2.341473, 0.0], [1.35185, 7.024419, 0.0], [0.225308, 2.809767, 25.827049]], "positions": [[0.908792, 3.205476, 22.630252], [6.289533, 4.764894, 20.567296], [2.272858, 5.557547, 22.635755], [0.986373, 4.737231, 20.539075], [3.629604, 7.889319, 22.662644], [2.272736, 7.161603, 20.574546], [4.957556, 10.221301, 22.638516], [3.597254, 9.46409, 20.501941], [4.958827, 5.553173, 22.67764], [3.583399, 4.739599, 20.54551], [6.322589, 7.866634, 22.65319], [4.987436, 7.086538, 20.51908], [7.662405, 10.235023, 22.640287], [6.300674, 9.409823, 20.586335], [0.688528, 0.401273, 1.095444], [7.66629, 11.79822, 24.766783], [2.039298, 2.750667, 1.087625], [0.918363, 4.769259, 24.771678], [3.388663, 5.08893, 1.098839], [2.262864, 7.117142, 24.771539], [4.740085, 7.43395, 1.097937], [3.609862, 9.453592, 24.751876], [4.745325, 2.746498, 1.110454], [3.615456, 4.765013, 24.762643], [6.093595, 5.081548, 1.091955], [4.967098, 7.110065, 24.763826], [7.437149, 7.429977, 1.088748], [6.317033, 9.448626, 24.774463], [2.062757, 7.436791, 5.297872], [7.445714, 8.995305, 3.231039], [2.064392, 2.788939, 5.275507], [0.695929, 1.963811, 3.220875], [3.366294, 5.114991, 5.339251], [2.032436, 4.332841, 3.21257], [4.76922, 7.453279, 5.315918], [3.395908, 6.647746, 3.182224], [4.759841, 2.743291, 5.36512], [3.399234, 1.97564, 3.221279], [6.088373, 5.031912, 5.288662], [4.727035, 4.310366, 3.203161], [7.369325, 7.462649, 5.316503], [6.082201, 6.64078, 3.224191], [1.530126, 5.043136, 16.115482], [6.673588, 7.184978, 18.225622], [4.039669, 4.070057, 16.118487], [2.489797, 3.851593, 18.252466], [7.925754, 10.073951, 16.134712], [6.375124, 9.906801, 18.189666], [3.66809, 6.725406, 16.140739], [2.125283, 6.468551, 18.201953], [6.18271, 5.722132, 16.143165], [4.661313, 5.544233, 18.273199], [3.285354, 9.416169, 16.100107], [0.416734, 2.141605, 18.21412], [5.780229, 8.416187, 16.133762], [4.257736, 8.169572, 18.232619], [1.549224, 5.049625, 11.85374], [6.744457, 7.173854, 14.006943], [4.054473, 4.050647, 11.844917], [2.507241, 3.82872, 14.003605], [7.910844, 10.067573, 11.860994], [6.368734, 9.854477, 14.011397], [3.661501, 6.720672, 11.840802], [2.120823, 6.497823, 14.005657], [6.172593, 5.725614, 11.855891], [4.633011, 5.502563, 14.019895], [1.923936, 2.368489, 11.849815], [0.383732, 2.155296, 13.99988], [5.786143, 8.393932, 11.855855], [4.23963, 8.171379, 14.016644], [1.622238, 5.03875, 7.640122], [6.764555, 7.179211, 9.741753], [4.036976, 4.044691, 7.632622], [2.513121, 3.805672, 9.728886], [7.878681, 10.081303, 7.640669], [5.010843, 2.807336, 9.762901], [3.637635, 6.68282, 7.584277], [2.112224, 6.502581, 9.719521], [6.159208, 5.759993, 7.656279], [4.624528, 5.495915, 9.721134], [1.912095, 2.314523, 7.671173], [0.364678, 2.149043, 9.725783], [5.803502, 8.370088, 7.613211], [4.252063, 8.153317, 9.739669]]}}, {"cell": "Σ7(0001) twist boundary with one Al", "site": "in place of one Ru, 0.1 Å from site 8, 12 neighbours at 2.49–3.11 Å and the next at 3.63", "energy_from_the_grain_eV": -0.563, "k_mesh": [5, 5, 1], "energy_eV": -489463.4173393455, "stress_GPa": [[0.5535, 0.0087, -0.1196], [0.0087, 0.425, -0.0198], [-0.1196, -0.0198, -0.6157]], "total_site_moment_bohr_magnetons": 0.0, "start_made_by": "relaxation in the learned potential PET-OMat", "start_angstrom": {"symbols": ["Ru", "Ru", "Ru", "Ru", "Ru", "Ru", "Ru", "Ru", "Ru", "Ru", "Ru", "Ru", "Ru", "Ru", "Ru", "Ru", "Ru", "Ru", "Ru", "Ru", "Ru", "Ru", "Ru", "Ru", "Ru", "Ru", "Ru", "Ru", "Ru", "Ru", "Ru", "Ru", "Ru", "Ru", "Ru", "Ru", "Ru", "Ru", "Al", "Ru", "Ru", "Ru", "Ru", "Ru", "Ru", "Ru", "Ru", "Ru", "Ru", "Ru", "Ru", "Ru", "Ru", "Ru", "Ru", "Ru", "Ru", "Ru", "Ru", "Ru", "Ru", "Ru", "Ru", "Ru", "Ru", "Ru", "Ru", "Ru", "Ru", "Ru", "Ru", "Ru", "Ru", "Ru", "Ru", "Ru", "Ru", "Ru", "Ru", "Ru", "Ru", "Ru", "Ru", "Ru"], "cell": [[6.75925, 2.341473, 0.0], [1.35185, 7.024419, 0.0], [0.225308, 2.809767, 25.827049]], "positions": [[0.867552, 3.199959, 22.637161], [6.253036, 4.75859, 20.567604], [2.231983, 5.556075, 22.642423], [0.946617, 4.73214, 20.558809], [3.584811, 7.888079, 22.663074], [2.223293, 7.163244, 20.581823], [4.913537, 10.223034, 22.643947], [3.556468, 9.455562, 20.493573], [4.91888, 5.54996, 22.683461], [3.548107, 4.751446, 20.549521], [6.280623, 7.865241, 22.653164], [4.946393, 7.08625, 20.529917], [7.613975, 10.233794, 22.645822], [6.24523, 9.406927, 20.586678], [0.647064, 0.393869, 1.099023], [7.624502, 11.798317, 24.774368], [1.993838, 2.746017, 1.086134], [0.872942, 4.766932, 24.77723], [3.336426, 5.086278, 1.10132], [2.21566, 7.114001, 24.778166], [4.692061, 7.433854, 1.096788], [3.568033, 9.449736, 24.758812], [4.70025, 2.739865, 1.103434], [3.571862, 4.763596, 24.765945], [6.0515, 5.079503, 1.108027], [4.924565, 7.10989, 24.767514], [7.394778, 7.434304, 1.091568], [6.272387, 9.444292, 24.777901], [2.016562, 7.378418, 5.328856], [7.401594, 9.000801, 3.243921], [2.042076, 2.776039, 5.29182], [0.645193, 1.954951, 3.213873], [3.273211, 5.122584, 5.357494], [1.97579, 4.319168, 3.212232], [4.723543, 7.471835, 5.345103], [3.36061, 6.636661, 3.192358], [4.662775, 2.699126, 5.338553], [3.348909, 1.973363, 3.223679], [5.990137, 5.008492, 5.329396], [4.681141, 4.312467, 3.169863], [7.351405, 7.457746, 5.341152], [6.038477, 6.647847, 3.198505], [1.57839, 5.048394, 16.127977], [6.717232, 7.188649, 18.22662], [4.09014, 4.073153, 16.12685], [2.534991, 3.852305, 18.2511], [7.979816, 10.079495, 16.139863], [6.434187, 9.916726, 18.196346], [3.72034, 6.732932, 16.143541], [2.188521, 6.46623, 18.208515], [6.229688, 5.725528, 16.147719], [4.699867, 5.540615, 18.287049], [3.331151, 9.41936, 16.103464], [0.456563, 2.148282, 18.227769], [5.830356, 8.42428, 16.13813], [4.30811, 8.184525, 18.230478], [1.601056, 5.056326, 11.856805], [6.795743, 7.17964, 14.013363], [4.105541, 4.058346, 11.84973], [2.557252, 3.834626, 14.011014], [7.962468, 10.074994, 11.867442], [6.420078, 9.860291, 14.017293], [3.71189, 6.725275, 11.847674], [2.171302, 6.502135, 14.011358], [6.223924, 5.729911, 11.862962], [4.682347, 5.507613, 14.027652], [1.975788, 2.374913, 11.855642], [0.433936, 2.161415, 14.005995], [5.839082, 8.40071, 11.862412], [4.290445, 8.177762, 14.019909], [1.663554, 5.046151, 7.652607], [6.812017, 7.180026, 9.759242], [4.093278, 4.056333, 7.620464], [2.56869, 3.815411, 9.73369], [7.921384, 10.10092, 7.649996], [5.059781, 2.81482, 9.771831], [3.693673, 6.674115, 7.619756], [2.159946, 6.51229, 9.721989], [6.233941, 5.776465, 7.648403], [4.680376, 5.499683, 9.725782], [1.972642, 2.319082, 7.681751], [0.419679, 2.157549, 9.732273], [5.866108, 8.385281, 7.618496], [4.308137, 8.15849, 9.751205]]}, "relaxed_by_dft_angstrom": {"symbols": ["Ru", "Ru", "Ru", "Ru", "Ru", "Ru", "Ru", "Ru", "Ru", "Ru", "Ru", "Ru", "Ru", "Ru", "Ru", "Ru", "Ru", "Ru", "Ru", "Ru", "Ru", "Ru", "Ru", "Ru", "Ru", "Ru", "Ru", "Ru", "Ru", "Ru", "Ru", "Ru", "Ru", "Ru", "Ru", "Ru", "Ru", "Ru", "Al", "Ru", "Ru", "Ru", "Ru", "Ru", "Ru", "Ru", "Ru", "Ru", "Ru", "Ru", "Ru", "Ru", "Ru", "Ru", "Ru", "Ru", "Ru", "Ru", "Ru", "Ru", "Ru", "Ru", "Ru", "Ru", "Ru", "Ru", "Ru", "Ru", "Ru", "Ru", "Ru", "Ru", "Ru", "Ru", "Ru", "Ru", "Ru", "Ru", "Ru", "Ru", "Ru", "Ru", "Ru", "Ru"], "cell": [[6.75925, 2.341473, 0.0], [1.35185, 7.024419, 0.0], [0.225308, 2.809767, 25.827049]], "positions": [[0.870754, 3.19797, 22.635534], [6.255138, 4.758541, 20.570435], [2.233723, 5.552944, 22.636495], [0.959013, 4.728519, 20.543936], [3.589225, 7.88452, 22.659837], [2.231278, 7.161999, 20.580536], [4.918696, 10.218223, 22.640129], [3.5569, 9.455603, 20.502703], [4.921525, 5.548544, 22.681751], [3.555761, 4.745428, 20.556315], [6.284247, 7.861381, 22.666783], [4.955625, 7.082779, 20.520694], [7.617845, 10.230794, 22.642199], [6.252025, 9.39843, 20.583459], [0.650261, 0.383597, 1.097314], [7.626369, 11.79061, 24.781481], [1.99509, 2.738093, 1.078098], [0.875509, 4.759563, 24.774888], [3.330798, 5.074295, 1.095846], [2.217017, 7.111434, 24.780197], [4.688871, 7.422192, 1.094517], [3.56868, 9.442944, 24.766197], [4.698664, 2.723874, 1.102635], [3.572955, 4.757148, 24.765975], [6.055053, 5.068076, 1.11102], [4.924315, 7.104029, 24.768464], [7.398999, 7.420811, 1.092741], [6.275062, 9.438765, 24.776105], [2.013646, 7.348883, 5.323469], [7.398849, 8.981495, 3.24146], [2.029628, 2.741478, 5.288779], [0.644033, 1.938081, 3.212911], [3.270728, 5.099231, 5.355924], [1.979335, 4.300635, 3.221103], [4.726158, 7.445132, 5.347966], [3.360155, 6.621632, 3.196208], [4.667639, 2.677471, 5.359067], [3.348924, 1.952591, 3.219485], [5.992516, 4.965868, 5.326023], [4.677485, 4.297377, 3.172337], [7.361249, 7.433054, 5.337281], [6.038739, 6.623709, 3.193648], [1.575027, 5.050301, 16.125796], [6.708508, 7.191001, 18.233517], [4.085729, 4.077118, 16.127391], [2.528837, 3.856068, 18.259251], [7.974433, 10.08269, 16.140311], [6.428417, 9.923174, 18.200541], [3.717783, 6.73463, 16.145409], [2.178791, 6.470591, 18.203849], [6.227574, 5.731031, 16.149169], [4.698308, 5.539216, 18.283571], [3.330072, 9.424069, 16.105052], [0.458188, 2.147732, 18.223977], [5.827417, 8.426901, 16.140414], [4.299859, 8.182059, 18.232607], [1.599538, 5.069704, 11.860907], [6.792924, 7.185421, 14.014748], [4.106624, 4.071571, 11.850761], [2.556529, 3.841593, 14.009673], [7.961977, 10.092302, 11.869241], [6.417856, 9.866556, 14.015504], [3.712669, 6.736248, 11.846969], [2.169505, 6.508173, 14.008921], [6.222713, 5.743403, 11.862303], [4.681239, 5.514012, 14.02777], [1.974259, 2.387354, 11.858306], [0.432723, 2.169777, 14.00559], [5.839541, 8.41249, 11.863534], [4.287879, 8.184173, 14.018689], [1.668304, 5.076028, 7.65284], [6.81849, 7.197779, 9.758978], [4.094374, 4.075732, 7.62227], [2.57245, 3.835025, 9.737822], [7.920295, 10.131228, 7.639241], [5.061444, 2.830672, 9.763963], [3.684657, 6.701823, 7.613428], [2.156907, 6.536859, 9.724121], [6.227665, 5.809723, 7.651694], [4.677528, 5.517041, 9.726165], [1.978684, 2.356063, 7.683239], [0.418643, 2.178128, 9.727968], [5.86309, 8.402199, 7.623553], [4.305279, 8.175895, 9.751174]]}}, {"cell": "Σ7(0001) twist boundary with one Al", "site": "in place of one Ru, 0.0 Å from site 6, 11 neighbours at 2.49–2.94 Å and the next at 3.25", "energy_from_the_grain_eV": -0.56, "k_mesh": [5, 5, 1], "energy_eV": -489463.41461474175, "stress_GPa": [[0.3959, -0.0754, 0.6503], [-0.0754, 0.5884, 0.2646], [0.6503, 0.2646, -0.613]], "total_site_moment_bohr_magnetons": 0.0, "start_made_by": "relaxation in the learned potential PET-OMat", "start_angstrom": {"symbols": ["Ru", "Al", "Ru", "Ru", "Ru", "Ru", "Ru", "Ru", "Ru", "Ru", "Ru", "Ru", "Ru", "Ru", "Ru", "Ru", "Ru", "Ru", "Ru", "Ru", "Ru", "Ru", "Ru", "Ru", "Ru", "Ru", "Ru", "Ru", "Ru", "Ru", "Ru", "Ru", "Ru", "Ru", "Ru", "Ru", "Ru", "Ru", "Ru", "Ru", "Ru", "Ru", "Ru", "Ru", "Ru", "Ru", "Ru", "Ru", "Ru", "Ru", "Ru", "Ru", "Ru", "Ru", "Ru", "Ru", "Ru", "Ru", "Ru", "Ru", "Ru", "Ru", "Ru", "Ru", "Ru", "Ru", "Ru", "Ru", "Ru", "Ru", "Ru", "Ru", "Ru", "Ru", "Ru", "Ru", "Ru", "Ru", "Ru", "Ru", "Ru", "Ru", "Ru", "Ru"], "cell": [[6.75925, 2.341473, 0.0], [1.35185, 7.024419, 0.0], [0.225308, 2.809767, 25.827049]], "positions": [[1.006203, 3.171648, 22.667207], [6.314279, 4.775295, 20.536388], [2.361742, 5.518391, 22.642801], [1.06809, 4.738599, 20.521597], [3.708447, 7.85932, 22.680621], [2.375814, 7.084254, 20.570587], [5.062828, 10.185713, 22.631921], [3.709279, 9.439219, 20.519075], [5.053069, 5.516432, 22.698597], [3.625506, 4.705108, 20.532059], [6.409408, 7.820051, 22.671285], [5.051143, 7.102366, 20.520297], [7.758433, 10.187321, 22.6665], [6.376723, 9.343681, 20.571263], [0.776384, 0.361025, 1.103284], [7.757813, 11.757638, 24.761803], [2.132648, 2.711599, 1.098746], [1.010038, 4.733, 24.784779], [3.477297, 5.051575, 1.105874], [2.355692, 7.075257, 24.786661], [4.833415, 7.39464, 1.098614], [3.708902, 9.41806, 24.764857], [4.83598, 2.708435, 1.117874], [3.705471, 4.725338, 24.77275], [6.185252, 5.039598, 1.098717], [5.053459, 7.074091, 24.775464], [7.528461, 7.391609, 1.093965], [6.406831, 9.406321, 24.783783], [2.12779, 7.401732, 5.312435], [7.529835, 8.95984, 3.234033], [2.17474, 2.74786, 5.285402], [0.79089, 1.923764, 3.228512], [3.452234, 5.084496, 5.325955], [2.121667, 4.290867, 3.228504], [4.851487, 7.392378, 5.335997], [3.48424, 6.617312, 3.187645], [4.841609, 2.726136, 5.386491], [3.492568, 1.92704, 3.224181], [6.19227, 4.982995, 5.306761], [4.821632, 4.273454, 3.220693], [7.469738, 7.41933, 5.293912], [6.167647, 6.598998, 3.223854], [1.449262, 5.079132, 16.109109], [6.607933, 7.213166, 18.248248], [3.953727, 4.106832, 16.112728], [2.417411, 3.880695, 18.263708], [7.825998, 10.117043, 16.140186], [6.274187, 9.955258, 18.21239], [3.580455, 6.761661, 16.142889], [2.011892, 6.524949, 18.186817], [6.100727, 5.765348, 16.151771], [4.575947, 5.608929, 18.237072], [3.205065, 9.454389, 16.105186], [0.357751, 2.17603, 18.214202], [5.701809, 8.454877, 16.149658], [4.175204, 8.183832, 18.251992], [1.464656, 5.087652, 11.859921], [6.659219, 7.212532, 14.014074], [3.970492, 4.086135, 11.852662], [2.423151, 3.864739, 14.00812], [7.828865, 10.105239, 11.868716], [6.283749, 9.891125, 14.016857], [3.580445, 6.759109, 11.845489], [2.034922, 6.538159, 14.010563], [6.088992, 5.765849, 11.860376], [4.550738, 5.541659, 14.020206], [1.839792, 2.406628, 11.856007], [0.299747, 2.193837, 14.006668], [5.702271, 8.43132, 11.85697], [4.157954, 8.208663, 14.027688], [1.539512, 5.084486, 7.662538], [6.683121, 7.214074, 9.7358], [3.957425, 4.054221, 7.647844], [2.430027, 3.840618, 9.73628], [7.814105, 10.115376, 7.627387], [4.938292, 2.848109, 9.771652], [3.580489, 6.725047, 7.583912], [2.034211, 6.545882, 9.733065], [6.055406, 5.816515, 7.644456], [4.54074, 5.527221, 9.727687], [1.816298, 2.354905, 7.67524], [0.274699, 2.1869, 9.735182], [5.714837, 8.408005, 7.639771], [4.16271, 8.19335, 9.739235]]}, "relaxed_by_dft_angstrom": {"symbols": ["Ru", "Al", "Ru", "Ru", "Ru", "Ru", "Ru", "Ru", "Ru", "Ru", "Ru", "Ru", "Ru", "Ru", "Ru", "Ru", "Ru", "Ru", "Ru", "Ru", "Ru", "Ru", "Ru", "Ru", "Ru", "Ru", "Ru", "Ru", "Ru", "Ru", "Ru", "Ru", "Ru", "Ru", "Ru", "Ru", "Ru", "Ru", "Ru", "Ru", "Ru", "Ru", "Ru", "Ru", "Ru", "Ru", "Ru", "Ru", "Ru", "Ru", "Ru", "Ru", "Ru", "Ru", "Ru", "Ru", "Ru", "Ru", "Ru", "Ru", "Ru", "Ru", "Ru", "Ru", "Ru", "Ru", "Ru", "Ru", "Ru", "Ru", "Ru", "Ru", "Ru", "Ru", "Ru", "Ru", "Ru", "Ru", "Ru", "Ru", "Ru", "Ru", "Ru", "Ru"], "cell": [[6.75925, 2.341473, 0.0], [1.35185, 7.024419, 0.0], [0.225308, 2.809767, 25.827049]], "positions": [[0.978886, 3.177847, 22.672508], [6.279664, 4.779909, 20.534447], [2.33516, 5.531878, 22.648588], [1.048318, 4.744628, 20.522062], [3.685138, 7.865532, 22.66717], [2.325513, 7.104931, 20.571233], [5.031592, 10.197916, 22.637699], [3.686949, 9.431992, 20.504536], [5.030324, 5.526055, 22.701481], [3.594112, 4.717542, 20.542888], [6.38661, 7.824858, 22.669514], [5.018946, 7.111314, 20.514981], [7.728475, 10.202861, 22.668143], [6.326247, 9.35474, 20.576061], [0.766696, 0.365699, 1.107408], [7.742927, 11.76299, 24.759379], [2.121779, 2.714649, 1.100204], [0.992646, 4.743569, 24.782747], [3.471234, 5.055984, 1.097446], [2.342718, 7.084423, 24.795825], [4.824803, 7.395223, 1.091508], [3.693604, 9.424023, 24.765022], [4.825811, 2.7141, 1.118416], [3.684196, 4.732682, 24.777393], [6.175477, 5.041798, 1.090447], [5.031973, 7.085185, 24.778614], [7.516971, 7.394162, 1.097067], [6.391009, 9.410911, 24.781069], [2.138823, 7.403718, 5.319595], [7.529188, 8.960924, 3.225297], [2.175679, 2.746077, 5.281909], [0.788483, 1.925258, 3.23173], [3.459156, 5.079106, 5.329011], [2.119869, 4.294599, 3.23273], [4.849477, 7.394276, 5.327874], [3.483452, 6.616047, 3.188249], [4.850529, 2.727267, 5.38683], [3.48874, 1.929246, 3.224518], [6.191424, 4.977095, 5.301053], [4.817421, 4.274281, 3.225069], [7.467179, 7.417884, 5.308767], [6.166545, 6.597654, 3.226022], [1.471252, 5.068111, 16.108969], [6.625821, 7.207266, 18.239928], [3.975878, 4.093576, 16.1216], [2.45159, 3.87835, 18.260979], [7.858089, 10.10611, 16.140619], [6.319049, 9.942777, 18.216569], [3.609347, 6.751407, 16.137716], [2.054576, 6.50694, 18.186626], [6.123486, 5.753888, 16.151909], [4.603399, 5.585257, 18.259643], [3.224563, 9.448109, 16.102921], [0.392638, 2.160776, 18.220442], [5.726171, 8.451075, 16.14846], [4.206804, 8.180759, 18.238903], [1.472271, 5.085609, 11.861211], [6.677428, 7.203848, 14.014501], [3.97962, 4.083184, 11.853313], [2.442545, 3.859507, 14.004329], [7.839302, 10.103114, 11.866157], [6.304115, 9.88602, 14.015853], [3.590997, 6.754773, 11.847824], [2.050986, 6.532407, 14.010125], [6.09751, 5.761573, 11.861905], [4.570399, 5.532736, 14.023893], [1.846578, 2.404271, 11.85634], [0.318199, 2.187292, 14.004044], [5.709928, 8.428525, 11.858217], [4.177638, 8.202221, 14.022321], [1.535774, 5.085988, 7.65779], [6.688099, 7.214046, 9.735569], [3.960423, 4.06052, 7.643994], [2.431683, 3.840691, 9.735207], [7.802792, 10.121495, 7.62923], [4.938247, 2.846791, 9.771374], [3.577893, 6.735198, 7.588068], [2.03714, 6.544464, 9.733877], [6.057942, 5.817323, 7.649506], [4.544754, 5.527475, 9.725365], [1.814027, 2.35144, 7.671736], [0.28041, 2.186821, 9.731314], [5.712441, 8.406848, 7.633804], [4.165636, 8.19187, 9.737405]]}}, {"cell": "Σ7(0001) twist boundary with one Al", "site": "in place of one Ru, with the grains slid, 12 neighbours at 2.64–2.72 Å and the next at 3.76", "energy_from_the_grain_eV": -0.278, "k_mesh": [5, 5, 1], "energy_eV": -489463.1325406674, "stress_GPa": [[0.6297, 0.0153, 0.0407], [0.0153, 0.599, 0.2641], [0.0407, 0.2641, -0.7226]], "total_site_moment_bohr_magnetons": 0.0, "start_made_by": "relaxation in the learned potential PET-OMat", "start_angstrom": {"symbols": ["Ru", "Ru", "Ru", "Ru", "Ru", "Ru", "Ru", "Ru", "Ru", "Ru", "Ru", "Ru", "Ru", "Ru", "Ru", "Ru", "Ru", "Ru", "Ru", "Ru", "Ru", "Ru", "Ru", "Ru", "Ru", "Ru", "Ru", "Ru", "Ru", "Ru", "Ru", "Ru", "Ru", "Ru", "Ru", "Ru", "Ru", "Ru", "Ru", "Ru", "Ru", "Ru", "Ru", "Ru", "Ru", "Ru", "Ru", "Ru", "Ru", "Ru", "Ru", "Ru", "Ru", "Ru", "Ru", "Ru", "Ru", "Ru", "Ru", "Ru", "Ru", "Ru", "Ru", "Ru", "Ru", "Ru", "Ru", "Ru", "Ru", "Ru", "Ru", "Ru", "Ru", "Ru", "Ru", "Ru", "Ru", "Ru", "Ru", "Al", "Ru", "Ru", "Ru", "Ru"], "cell": [[6.75925, 2.341473, 0.0], [1.35185, 7.024419, 0.0], [0.225308, 2.809767, 25.827049]], "positions": [[1.561008, 3.417543, 22.676137], [6.977228, 5.043869, 20.564821], [2.885791, 5.743276, 22.643392], [1.519008, 4.98859, 20.556916], [4.212241, 8.113972, 22.676352], [2.838099, 7.237626, 20.547731], [5.59757, 10.416304, 22.660362], [4.26396, 9.646873, 20.539053], [5.609669, 5.770365, 22.647317], [4.277865, 4.950594, 20.606661], [6.941975, 8.11932, 22.638112], [5.54873, 7.34995, 20.593669], [8.3025, 10.456079, 22.637469], [6.998517, 9.664254, 20.470964], [1.314297, 0.615826, 1.100485], [8.297182, 12.015628, 24.774339], [2.667255, 2.95938, 1.088304], [1.536955, 4.985578, 24.770401], [4.018532, 5.300846, 1.126486], [2.889996, 7.321807, 24.772452], [5.371499, 7.640615, 1.105735], [4.243819, 9.664146, 24.782695], [5.366133, 2.961618, 1.096692], [4.249849, 4.979872, 24.77], [6.719832, 5.303613, 1.091165], [5.58884, 7.327632, 24.760846], [8.074421, 7.647924, 1.090048], [6.950707, 9.668845, 24.767326], [2.629322, 7.641308, 5.328846], [8.066603, 9.2304, 3.22402], [2.684997, 2.946037, 5.342791], [1.312602, 2.18622, 3.191986], [4.024958, 5.309237, 5.419073], [2.676714, 4.50678, 3.221849], [5.383146, 7.571235, 5.286998], [3.999984, 6.864432, 3.220069], [5.294282, 2.980881, 5.258883], [3.995123, 2.17165, 3.225313], [6.722787, 5.352488, 5.331591], [5.380176, 4.537755, 3.21347], [8.140886, 7.707723, 5.2742], [6.747244, 6.861837, 3.223269], [0.938538, 4.86714, 16.122187], [6.194267, 6.903049, 18.205315], [3.418649, 3.838357, 16.143124], [1.864135, 3.588329, 18.283731], [7.277633, 9.847743, 16.103369], [5.689047, 9.648632, 18.248239], [3.026408, 6.543523, 16.129003], [1.512065, 6.339932, 18.279606], [5.549204, 5.508559, 16.144811], [3.967825, 5.326154, 18.151627], [2.647605, 9.185383, 16.155284], [-0.287958, 1.932376, 18.207555], [5.185261, 8.184059, 16.143218], [3.68415, 8.036, 18.269917], [0.922401, 4.831309, 11.862759], [6.132004, 6.958302, 14.013442], [3.425193, 3.832148, 11.885484], [1.877015, 3.609116, 14.039902], [7.288659, 9.857612, 11.862926], [5.737593, 9.633235, 14.01979], [3.039793, 6.513387, 11.889002], [1.494694, 6.289976, 14.005675], [5.549982, 5.507736, 11.89444], [4.004026, 5.289958, 14.005846], [1.303743, 2.160877, 11.853431], [-0.239067, 1.941281, 14.017855], [5.158125, 8.183516, 11.856294], [3.623362, 7.969956, 14.033469], [0.856373, 4.766691, 7.66866], [6.10157, 6.972067, 9.732754], [3.435574, 3.829096, 7.599309], [1.866599, 3.584765, 9.731027], [7.380819, 9.82866, 7.679566], [4.429464, 2.616701, 9.736556], [3.042349, 6.48075, 7.633439], [1.484279, 6.241344, 9.73223], [5.533933, 5.501168, 7.597435], [4.005267, 5.279075, 9.755765], [1.304406, 2.151737, 7.508399], [-0.215234, 1.934969, 9.729653], [5.136578, 8.258192, 7.680417], [3.601842, 7.978484, 9.73087]]}, "relaxed_by_dft_angstrom": {"symbols": ["Ru", "Ru", "Ru", "Ru", "Ru", "Ru", "Ru", "Ru", "Ru", "Ru", "Ru", "Ru", "Ru", "Ru", "Ru", "Ru", "Ru", "Ru", "Ru", "Ru", "Ru", "Ru", "Ru", "Ru", "Ru", "Ru", "Ru", "Ru", "Ru", "Ru", "Ru", "Ru", "Ru", "Ru", "Ru", "Ru", "Ru", "Ru", "Ru", "Ru", "Ru", "Ru", "Ru", "Ru", "Ru", "Ru", "Ru", "Ru", "Ru", "Ru", "Ru", "Ru", "Ru", "Ru", "Ru", "Ru", "Ru", "Ru", "Ru", "Ru", "Ru", "Ru", "Ru", "Ru", "Ru", "Ru", "Ru", "Ru", "Ru", "Ru", "Ru", "Ru", "Ru", "Ru", "Ru", "Ru", "Ru", "Ru", "Ru", "Al", "Ru", "Ru", "Ru", "Ru"], "cell": [[6.75925, 2.341473, 0.0], [1.35185, 7.024419, 0.0], [0.225308, 2.809767, 25.827049]], "positions": [[1.551805, 3.411362, 22.680155], [6.961185, 5.009093, 20.574009], [2.887384, 5.741115, 22.644918], [1.532384, 4.997173, 20.542936], [4.22659, 8.104075, 22.673229], [2.831103, 7.263157, 20.554353], [5.593472, 10.420611, 22.663395], [4.243418, 9.632515, 20.522912], [5.598975, 5.763472, 22.646001], [4.2641, 4.941595, 20.594665], [6.941048, 8.103094, 22.637448], [5.565512, 7.340222, 20.578172], [8.301539, 10.446979, 22.641178], [6.998441, 9.641903, 20.514745], [1.31457, 0.613236, 1.10806], [8.30081, 12.003716, 24.783106], [2.660645, 2.952945, 1.097876], [1.53354, 4.979196, 24.760723], [4.01759, 5.293814, 1.112565], [2.888555, 7.312685, 24.768837], [5.373205, 7.628479, 1.100443], [4.243276, 9.659358, 24.772984], [5.362969, 2.953608, 1.089112], [4.245578, 4.975263, 24.784575], [6.721691, 5.292116, 1.101722], [5.589104, 7.325196, 24.773627], [8.076066, 7.637433, 1.097514], [6.950682, 9.662556, 24.769752], [2.643767, 7.633665, 5.327688], [8.06798, 9.21481, 3.228533], [2.676347, 2.938595, 5.324724], [1.31237, 2.174926, 3.192329], [4.016389, 5.297917, 5.396776], [2.676605, 4.508367, 3.220094], [5.377003, 7.570554, 5.295046], [4.007798, 6.849897, 3.218135], [5.304178, 2.983337, 5.293451], [4.003495, 2.161137, 3.227749], [6.728197, 5.317054, 5.326362], [5.367651, 4.525398, 3.222035], [8.129877, 7.676319, 5.291304], [6.738817, 6.850955, 3.224235], [0.935983, 4.862416, 16.11531], [6.17748, 6.935997, 18.205233], [3.416841, 3.852094, 16.143549], [1.886423, 3.600177, 18.277117], [7.287342, 9.857693, 16.106479], [5.698024, 9.64687, 18.237827], [3.032372, 6.540107, 16.119605], [1.504205, 6.330861, 18.267622], [5.550995, 5.513087, 16.13662], [3.985035, 5.322734, 18.186205], [2.655588, 9.195164, 16.159816], [-0.262635, 1.933914, 18.213617], [5.182898, 8.191388, 16.141776], [3.669111, 8.037037, 18.259976], [0.911839, 4.838455, 11.850309], [6.141375, 6.969525, 14.012747], [3.424102, 3.839391, 11.89897], [1.874085, 3.615956, 14.031305], [7.297657, 9.863104, 11.851024], [5.741054, 9.64244, 14.020015], [3.038396, 6.520907, 11.896268], [1.491789, 6.298843, 14.013641], [5.55702, 5.513546, 11.907481], [4.002656, 5.29796, 13.989465], [1.302661, 2.171087, 11.844516], [-0.235503, 1.940445, 14.022405], [5.158693, 8.197675, 11.859286], [3.628583, 7.982169, 14.02534], [0.866859, 4.773603, 7.661145], [6.099495, 6.987665, 9.728439], [3.445314, 3.853479, 7.599378], [1.874857, 3.602526, 9.726926], [7.373082, 9.852525, 7.661206], [4.425492, 2.627988, 9.729638], [3.036419, 6.489988, 7.594171], [1.485978, 6.256819, 9.733978], [5.533956, 5.523408, 7.597298], [4.005221, 5.29052, 9.767432], [1.30136, 2.167297, 7.576943], [-0.230873, 1.948559, 9.725112], [5.126099, 8.261553, 7.66173], [3.607436, 7.975403, 9.72728]]}}], "run_times": ["r²SCAN lattice constants in the DFT code (2 atoms): 54 s on 16 vCPUs (Intel Xeon).", "r²SCAN equation of state in the DFT code (2 atoms): 19 s on 16 vCPUs (AMD EPYC).", "vibrations with the learned potential PET-OMat (96 atoms): 56 s on 16 vCPUs (AMD EPYC).", "search for sites, and vibrations, with the learned potential PET-OMat, 4 runs (80 to 96 atoms): 75 to 215 s each on 16 vCPUs (AMD EPYC).", "r²SCAN relaxation, 14 runs (80 to 96 atoms): 39 to 788 s each on 16 vCPUs (AMD EPYC, Intel Xeon).", "search for the boundary's structure with the learned potential PET-OMat, 3 runs (80 to 88 atoms): 65 to 67 s each on 16 vCPUs (AMD EPYC)."]}